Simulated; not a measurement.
{"series": "Quadrupole couplings: added H atoms in amorphous In–Ga–Zn oxide (In:Ga:Zn = 4:1:1)", "what_changes": "the site", "about": "These values are gathered from the members' own records, and the series may have further members that aren't given here. A pair of members is compared in the methods that have both. The methods disagree on it if two put it in opposite orders, each by more than any stated margin, and it's otherwise too close to tell if one is within that margin. Signs are counted likewise. A percentage is null where the mean size is within the margin. Agreement between methods doesn't show that they're right.", "quantities": [{"quantity": "the size of ²H's C_Q at an H on metal at charge −1, in MHz", "methods_and_checks": ["Plane-wave PAW DFT in VASP 6.6.1, with the potentials In_d, Ga_d_GW, Zn, O and H, at 450 eV, in a periodic amorphous cell of about 72 metal atoms, made self-consistent at the one k-point (¼, ¼, ¼). Each run begins with a rough one in PBEsol, which in a charged cell gives a BRMIX warning, as it starts from neutral atoms. Every run is a single point at a structure that r²SCAN relaxed in our DFT code, in a cell that a learned potential had quenched. A defect's structure is a minimum from a search about one site. It needn't be the lowest there, nor its charge the stable one. The cell has one defect for about 100 O, and a uniform background cancels any charge. Its O are matched to the perfect film's by the least movement, which also names any vacant site, and a distance from the defect is from the nearest of that site and its H. r²SCAN and LAK are meta-GGAs, and HSE06 is a screened hybrid. A quadrupole coupling, as NMR sees it, is C_Q = eQV_zz/h, where V_zz is the largest principal value in size of the electric field gradient at the nucleus, with the atoms at rest and no spin. η is that tensor's asymmetry, from 0 to 1, and near 1 the sign of C_Q means little. Q is 2.85783 for ²H, −25.58 for ¹⁷O, 772 for ¹¹⁵In, 107 for ⁷¹Ga and 122 for ⁶⁷Zn, in mb (Pyykkö, Mol. Phys. 116, 1328, 2018), the last good to 8%. The cores are frozen, so their polarisation is left out. The atoms described are any H, any hydroxyl's O, the nearest metal to any H on metal and, where electrons are trapped, the nearby metal or pair of metals whose spheres gain most s electrons in r²SCAN. Beside an H, those must also match the metals that hold the electrons in our DFT code. If that leaves no O or no metal, the most changed one is added, which is that within 4 Å whose 1s level the defect moves most, up or down. In, Ga and Zn count as bonded to O within 2.65, 2.35 and 2.5 Å, and to H within 2.45, 2.2 and 2.25, and H to O within 1.3. Against PySCF's r²SCAN with all electrons in 11 small molecules, the gradients at In, Ga and Zn were on average 10 to 12% too small with the usual potentials, and 2 to 4% with semicore ones, which free the next s and p shells. With either they were about 4% too small at O, and 3% too large at H. In four cells of amorphous InGaZnO₄, semicore potentials raised In's by 10%, Ga's by 9% and Zn's by 4%. No value here is corrected for that. In five defects' cells with the usual potentials, a cutoff of 600 eV or four k-points moved an element's in r²SCAN by under 1% on average. No larger cell was tried, and no second code has repeated a film. Against seven measured couplings of Zn, Ga and O in crystalline oxides and hydroxides, r²SCAN's median miss was 20%, which misses our bar of 15%, LAK's 20% and HSE06's 18%. r²SCAN's were 20 to 26% too small at three Ga, 43% at the one Zn, and up to 17% too large at three O. With semicore potentials, which we tried afterwards, its median miss was 18%. We found none at In or H, or in a film."], "members": [{"note": "Its form is of a sort that usually isn't the lowest at this charge.", "r²SCAN": 0.055, "LAK": 0.057, "HSE06": 0.057}, {"note": "Its form is of a sort that usually isn't the lowest at this charge. Its form relaxes to another structure in HSE06.", "r²SCAN": 0.056, "LAK": 0.059, "HSE06": 0.058}, {"note": "Its form is of a sort that usually isn't the lowest at this charge.", "r²SCAN": 0.05, "LAK": 0.052, "HSE06": 0.051}, {"note": "Its form leaves a lasting rearrangement of the film. Its form is of a sort that usually isn't the lowest at this charge. Its form relaxes to another structure in HSE06.", "r²SCAN": 0.064, "LAK": 0.067, "HSE06": 0.066}, {"note": "Its form is of a sort that usually isn't the lowest at this charge.", "r²SCAN": 0.041, "LAK": 0.043, "HSE06": 0.043}, {"note": "Its form is of a sort that usually isn't the lowest at this charge.", "r²SCAN": 0.074, "LAK": 0.076, "HSE06": 0.076}, {"note": "Its form is of a sort that usually isn't the lowest at this charge.", "r²SCAN": 0.033, "LAK": 0.035, "HSE06": 0.035}, {"note": "Its form is of a sort that usually isn't the lowest at this charge.", "r²SCAN": 0.028, "LAK": 0.029, "HSE06": 0.028}, {"note": "Its form leaves a lasting rearrangement of the film. Its form is of a sort that usually isn't the lowest at this charge.", "r²SCAN": 0.031, "LAK": 0.032, "HSE06": 0.034}, {"note": "Its form leaves a lasting rearrangement of the film. Its form is of a sort that usually isn't the lowest at this charge.", "r²SCAN": 0.052, "LAK": 0.054, "HSE06": 0.054}, {"note": "Its form is of a sort that usually isn't the lowest at this charge.", "r²SCAN": 0.077, "LAK": 0.08, "HSE06": 0.08}, {"note": "Its form is of a sort that usually isn't the lowest at this charge.", "r²SCAN": 0.059, "LAK": 0.061, "HSE06": 0.061}, {"note": "Its form is of a sort that usually isn't the lowest at this charge.", "r²SCAN": 0.062, "LAK": 0.064, "HSE06": 0.063}, {"note": "Its form is of a sort that usually isn't the lowest at this charge.", "r²SCAN": 0.073, "LAK": 0.076, "HSE06": 0.075}, {"note": "Its form leaves a lasting rearrangement of the film. Its form is of a sort that usually isn't the lowest at this charge.", "r²SCAN": 0.057, "LAK": 0.059, "HSE06": 0.058}, {"note": "Its form leaves a lasting rearrangement of the film. Its form is of a sort that usually isn't the lowest at this charge.", "r²SCAN": 0.037, "LAK": 0.038, "HSE06": 0.038}, {"note": "Its form is of a sort that usually isn't the lowest at this charge.", "r²SCAN": 0.05, "LAK": 0.052, "HSE06": 0.052}, {"note": "Its form is of a sort that usually isn't the lowest at this charge.", "r²SCAN": 0.064, "LAK": 0.067, "HSE06": 0.065}, {"note": "Its form is of a sort that usually isn't the lowest at this charge.", "r²SCAN": 0.049, "LAK": 0.051, "HSE06": 0.051}, {"note": "Its form is of a sort that usually isn't the lowest at this charge.", "r²SCAN": 0.049, "LAK": 0.051, "HSE06": 0.05}, {"note": "Its form leaves a lasting rearrangement of the film. Its form is of a sort that usually isn't the lowest at this charge.", "r²SCAN": 0.077, "LAK": 0.08, "HSE06": 0.079}, {"note": "Its form leaves a lasting rearrangement of the film. Its form is of a sort that usually isn't the lowest at this charge.", "r²SCAN": 0.051, "LAK": 0.053, "HSE06": 0.053}, {"note": "Its form leaves a lasting rearrangement of the film. Its form is of a sort that usually isn't the lowest at this charge.", "r²SCAN": 0.079, "LAK": 0.082, "HSE06": 0.081}, {"note": "Its form leaves a lasting rearrangement of the film. Its form is of a sort that usually isn't the lowest at this charge.", "r²SCAN": 0.065, "LAK": 0.067, "HSE06": 0.067}, {"note": "Its form is of a sort that usually isn't the lowest at this charge.", "r²SCAN": 0.079, "LAK": 0.083, "HSE06": 0.08}, {"note": "Its form is of a sort that usually isn't the lowest at this charge.", "r²SCAN": 0.037, "LAK": 0.038, "HSE06": 0.038}, {"note": "Its form is of a sort that usually isn't the lowest at this charge.", "r²SCAN": 0.065, "LAK": 0.067, "HSE06": 0.067}, {"note": "Its form is of a sort that usually isn't the lowest at this charge.", "r²SCAN": 0.056, "LAK": 0.058, "HSE06": 0.057}], "agreement": {"margin": 0.002, "all methods": {"on_each_member's_sign": {"agree": 28, "disagree": 0}, "on_each_pair's_order": {"agree": 339, "disagree": 0, "too_close_to_tell": 39}}, "LAK against r²SCAN": {"on_each_member's_sign": {"agree": 28, "disagree": 0}, "on_each_pair's_order": {"agree": 340, "disagree": 0}, "mean_difference": 0.00218, "mean_absolute_difference_as_percent_of_the_mean_size": 3.9, "mean_absolute_difference_in_changes_between_members_as_percent_of_their_mean_size": 4.3}, "HSE06 against r²SCAN": {"on_each_member's_sign": {"agree": 28, "disagree": 0}, "on_each_pair's_order": {"agree": 340, "disagree": 0}, "mean_difference": 0.00168, "mean_absolute_difference_as_percent_of_the_mean_size": 3.0, "mean_absolute_difference_in_changes_between_members_as_percent_of_their_mean_size": 4.0}}}, {"quantity": "the size of ²H's C_Q at a hydroxyl's H at charge +1, in MHz", "methods_and_checks": ["Plane-wave PAW DFT in VASP 6.6.1, with the potentials In_d, Ga_d_GW, Zn, O and H, at 450 eV, in a periodic amorphous cell of about 72 metal atoms, made self-consistent at the one k-point (¼, ¼, ¼). Each run begins with a rough one in PBEsol, which in a charged cell gives a BRMIX warning, as it starts from neutral atoms. Every run is a single point at a structure that r²SCAN relaxed in our DFT code, in a cell that a learned potential had quenched. A defect's structure is a minimum from a search about one site. It needn't be the lowest there, nor its charge the stable one. The cell has one defect for about 100 O, and a uniform background cancels any charge. Its O are matched to the perfect film's by the least movement, which also names any vacant site, and a distance from the defect is from the nearest of that site and its H. r²SCAN and LAK are meta-GGAs, and HSE06 is a screened hybrid. A quadrupole coupling, as NMR sees it, is C_Q = eQV_zz/h, where V_zz is the largest principal value in size of the electric field gradient at the nucleus, with the atoms at rest and no spin. η is that tensor's asymmetry, from 0 to 1, and near 1 the sign of C_Q means little. Q is 2.85783 for ²H, −25.58 for ¹⁷O, 772 for ¹¹⁵In, 107 for ⁷¹Ga and 122 for ⁶⁷Zn, in mb (Pyykkö, Mol. Phys. 116, 1328, 2018), the last good to 8%. The cores are frozen, so their polarisation is left out. The atoms described are any H, any hydroxyl's O, the nearest metal to any H on metal and, where electrons are trapped, the nearby metal or pair of metals whose spheres gain most s electrons in r²SCAN. Beside an H, those must also match the metals that hold the electrons in our DFT code. If that leaves no O or no metal, the most changed one is added, which is that within 4 Å whose 1s level the defect moves most, up or down. In, Ga and Zn count as bonded to O within 2.65, 2.35 and 2.5 Å, and to H within 2.45, 2.2 and 2.25, and H to O within 1.3. Against PySCF's r²SCAN with all electrons in 11 small molecules, the gradients at In, Ga and Zn were on average 10 to 12% too small with the usual potentials, and 2 to 4% with semicore ones, which free the next s and p shells. With either they were about 4% too small at O, and 3% too large at H. In four cells of amorphous InGaZnO₄, semicore potentials raised In's by 10%, Ga's by 9% and Zn's by 4%. No value here is corrected for that. In five defects' cells with the usual potentials, a cutoff of 600 eV or four k-points moved an element's in r²SCAN by under 1% on average. No larger cell was tried, and no second code has repeated a film. Against seven measured couplings of Zn, Ga and O in crystalline oxides and hydroxides, r²SCAN's median miss was 20%, which misses our bar of 15%, LAK's 20% and HSE06's 18%. r²SCAN's were 20 to 26% too small at three Ga, 43% at the one Zn, and up to 17% too large at three O. With semicore potentials, which we tried afterwards, its median miss was 18%. We found none at In or H, or in a film."], "members": [{"r²SCAN": 0.255, "LAK": 0.255, "HSE06": 0.258}, {"note": "Its form leaves a lasting rearrangement of the film. Its form relaxes to another structure in HSE06.", "r²SCAN": 0.236, "LAK": 0.234, "HSE06": 0.237}, {"note": "Its form leaves a lasting rearrangement of the film.", "r²SCAN": 0.197, "LAK": 0.195, "HSE06": 0.197}, {"note": "Its form relaxes to another structure in HSE06.", "r²SCAN": 0.216, "LAK": 0.215, "HSE06": 0.217}, {"note": "Its form leaves a lasting rearrangement of the film. Its form lies over another that a wider search found at its site.", "r²SCAN": 0.138, "LAK": 0.133, "HSE06": 0.138}, {"note": "Its form lies over another that a wider search found at its site.", "r²SCAN": 0.238, "LAK": 0.237, "HSE06": 0.239}, {"r²SCAN": 0.283, "LAK": 0.283, "HSE06": 0.284}, {"note": "Its form lies over another that a wider search found at its site.", "r²SCAN": 0.259, "LAK": 0.258, "HSE06": 0.261}, {"r²SCAN": 0.265, "LAK": 0.265, "HSE06": 0.266}, {"note": "Its form leaves a lasting rearrangement of the film.", "r²SCAN": 0.161, "LAK": 0.157, "HSE06": 0.161}, {"r²SCAN": 0.178, "LAK": 0.175, "HSE06": 0.178}, {"r²SCAN": 0.216, "LAK": 0.215, "HSE06": 0.217}, {"r²SCAN": 0.171, "LAK": 0.167, "HSE06": 0.172}, {"r²SCAN": 0.24, "LAK": 0.239, "HSE06": 0.242}, {"r²SCAN": 0.21, "LAK": 0.208, "HSE06": 0.211}, {"r²SCAN": 0.28, "LAK": 0.281, "HSE06": 0.282}, {"note": "Its form leaves a lasting rearrangement of the film. Its form lies over another that a wider search found at its site.", "r²SCAN": 0.219, "LAK": 0.217, "HSE06": 0.219}, {"r²SCAN": 0.261, "LAK": 0.26, "HSE06": 0.262}, {"r²SCAN": 0.155, "LAK": 0.152, "HSE06": 0.155}, {"note": "Its form leaves a lasting rearrangement of the film.", "r²SCAN": 0.244, "LAK": 0.243, "HSE06": 0.246}, {"r²SCAN": 0.3, "LAK": 0.3, "HSE06": 0.301}, {"note": "Its form leaves a lasting rearrangement of the film. Its form relaxes to another structure in HSE06.", "r²SCAN": 0.226, "LAK": 0.225, "HSE06": 0.227}, {"r²SCAN": 0.281, "LAK": 0.281, "HSE06": 0.283}, {"note": "Its form lies over another that a wider search found at its site.", "r²SCAN": 0.279, "LAK": 0.279, "HSE06": 0.281}, {"r²SCAN": 0.229, "LAK": 0.228, "HSE06": 0.23}, {"r²SCAN": 0.283, "LAK": 0.283, "HSE06": 0.285}, {"note": "Its form leaves a lasting rearrangement of the film.", "r²SCAN": 0.242, "LAK": 0.24, "HSE06": 0.244}, {"r²SCAN": 0.143, "LAK": 0.139, "HSE06": 0.143}, {"note": "Its form lies over another that a wider search found at its site.", "r²SCAN": 0.309, "LAK": 0.311, "HSE06": 0.311}, {"r²SCAN": 0.233, "LAK": 0.232, "HSE06": 0.234}], "agreement": {"margin": 0.002, "all methods": {"on_each_member's_sign": {"agree": 30, "disagree": 0}, "on_each_pair's_order": {"agree": 418, "disagree": 0, "too_close_to_tell": 17}}, "LAK against r²SCAN": {"on_each_member's_sign": {"agree": 30, "disagree": 0}, "on_each_pair's_order": {"agree": 418, "disagree": 0, "too_close_to_tell": 17}, "mean_difference": -0.00133, "mean_absolute_difference_as_percent_of_the_mean_size": 0.7, "mean_absolute_difference_in_changes_between_members_as_percent_of_their_mean_size": 3.3}, "HSE06 against r²SCAN": {"on_each_member's_sign": {"agree": 30, "disagree": 0}, "on_each_pair's_order": {"agree": 420, "disagree": 0}, "mean_difference": 0.00113, "mean_absolute_difference_as_percent_of_the_mean_size": 0.5, "mean_absolute_difference_in_changes_between_members_as_percent_of_their_mean_size": 1.7}}}, {"quantity": "the size of ²H's C_Q at a hydroxyl's H at charge −1 (with two electrons trapped on metals), in MHz", "methods_and_checks": ["Plane-wave PAW DFT in VASP 6.6.1, with the potentials In_d, Ga_d_GW, Zn, O and H, at 450 eV, in a periodic amorphous cell of about 72 metal atoms, made self-consistent at the one k-point (¼, ¼, ¼). Each run begins with a rough one in PBEsol, which in a charged cell gives a BRMIX warning, as it starts from neutral atoms. Every run is a single point at a structure that r²SCAN relaxed in our DFT code, in a cell that a learned potential had quenched. A defect's structure is a minimum from a search about one site. It needn't be the lowest there, nor its charge the stable one. The cell has one defect for about 100 O, and a uniform background cancels any charge. Its O are matched to the perfect film's by the least movement, which also names any vacant site, and a distance from the defect is from the nearest of that site and its H. r²SCAN and LAK are meta-GGAs, and HSE06 is a screened hybrid. A quadrupole coupling, as NMR sees it, is C_Q = eQV_zz/h, where V_zz is the largest principal value in size of the electric field gradient at the nucleus, with the atoms at rest and no spin. η is that tensor's asymmetry, from 0 to 1, and near 1 the sign of C_Q means little. Q is 2.85783 for ²H, −25.58 for ¹⁷O, 772 for ¹¹⁵In, 107 for ⁷¹Ga and 122 for ⁶⁷Zn, in mb (Pyykkö, Mol. Phys. 116, 1328, 2018), the last good to 8%. The cores are frozen, so their polarisation is left out. The atoms described are any H, any hydroxyl's O, the nearest metal to any H on metal and, where electrons are trapped, the nearby metal or pair of metals whose spheres gain most s electrons in r²SCAN. Beside an H, those must also match the metals that hold the electrons in our DFT code. If that leaves no O or no metal, the most changed one is added, which is that within 4 Å whose 1s level the defect moves most, up or down. In, Ga and Zn count as bonded to O within 2.65, 2.35 and 2.5 Å, and to H within 2.45, 2.2 and 2.25, and H to O within 1.3. Against PySCF's r²SCAN with all electrons in 11 small molecules, the gradients at In, Ga and Zn were on average 10 to 12% too small with the usual potentials, and 2 to 4% with semicore ones, which free the next s and p shells. With either they were about 4% too small at O, and 3% too large at H. In four cells of amorphous InGaZnO₄, semicore potentials raised In's by 10%, Ga's by 9% and Zn's by 4%. No value here is corrected for that. In five defects' cells with the usual potentials, a cutoff of 600 eV or four k-points moved an element's in r²SCAN by under 1% on average. No larger cell was tried, and no second code has repeated a film. Against seven measured couplings of Zn, Ga and O in crystalline oxides and hydroxides, r²SCAN's median miss was 20%, which misses our bar of 15%, LAK's 20% and HSE06's 18%. r²SCAN's were 20 to 26% too small at three Ga, 43% at the one Zn, and up to 17% too large at three O. With semicore potentials, which we tried afterwards, its median miss was 18%. We found none at In or H, or in a film."], "members": [{"note": "Its form is shallow in r²SCAN, and may ionise in a larger cell. Its form is of a sort that in HSE06 is almost never as stable as charge +1, except in Ga-rich films with no In.", "r²SCAN": 0.295, "LAK": 0.295, "HSE06": 0.296}, {"note": "Its form is shallow in r²SCAN, and may ionise in a larger cell. Its form leaves a lasting rearrangement of the film. Its form is of a sort that in HSE06 is almost never as stable as charge +1, except in Ga-rich films with no In.", "r²SCAN": 0.273, "LAK": 0.272, "HSE06": 0.275}, {"note": "Its form is shallow in r²SCAN, and may ionise in a larger cell. Its form is of a sort that in HSE06 is almost never as stable as charge +1, except in Ga-rich films with no In.", "r²SCAN": 0.269, "LAK": 0.268, "HSE06": 0.271}, {"note": "Its form leaves a lasting rearrangement of the film. Its form is of a sort that in HSE06 is almost never as stable as charge +1, except in Ga-rich films with no In.", "r²SCAN": 0.156, "LAK": 0.152, "HSE06": 0.156}, {"note": "Its form is shallow in r²SCAN, and may ionise in a larger cell. Its form is of a sort that in HSE06 is almost never as stable as charge +1, except in Ga-rich films with no In.", "r²SCAN": 0.276, "LAK": 0.275, "HSE06": 0.276}, {"note": "Its form is of a sort that in HSE06 is almost never as stable as charge +1, except in Ga-rich films with no In.", "r²SCAN": 0.179, "LAK": 0.175, "HSE06": 0.18}, {"note": "Its form leaves a lasting rearrangement of the film. Its form lies over another that a wider search found at its site. Its form is of a sort that in HSE06 is almost never as stable as charge +1, except in Ga-rich films with no In.", "r²SCAN": 0.285, "LAK": 0.285, "HSE06": 0.287}, {"note": "Its form leaves a lasting rearrangement of the film. Its form is of a sort that in HSE06 is almost never as stable as charge +1, except in Ga-rich films with no In.", "r²SCAN": 0.292, "LAK": 0.293, "HSE06": 0.294}, {"note": "Its form leaves a lasting rearrangement of the film. Its form is of a sort that in HSE06 is almost never as stable as charge +1, except in Ga-rich films with no In.", "r²SCAN": 0.151, "LAK": 0.146, "HSE06": 0.151}, {"note": "Its form leaves a lasting rearrangement of the film. Its form lies over another that a wider search found at its site. Its form is of a sort that in HSE06 is almost never as stable as charge +1, except in Ga-rich films with no In. Its form relaxes to another structure in HSE06.", "r²SCAN": 0.261, "LAK": 0.261, "HSE06": 0.263}, {"note": "Its form is shallow in r²SCAN, and may ionise in a larger cell. Its form is of a sort that in HSE06 is almost never as stable as charge +1, except in Ga-rich films with no In.", "r²SCAN": 0.236, "LAK": 0.235, "HSE06": 0.238}, {"note": "Its form is of a sort that in HSE06 is almost never as stable as charge +1, except in Ga-rich films with no In."}, {"note": "Its form leaves a lasting rearrangement of the film. Its form is of a sort that in HSE06 is almost never as stable as charge +1, except in Ga-rich films with no In.", "r²SCAN": 0.207, "LAK": 0.205, "HSE06": 0.208}, {"note": "Its form leaves a lasting rearrangement of the film. Its form is of a sort that in HSE06 is almost never as stable as charge +1, except in Ga-rich films with no In.", "r²SCAN": 0.247, "LAK": 0.245, "HSE06": 0.249}, {"note": "Its form is shallow in r²SCAN, and may ionise in a larger cell. Its form is of a sort that in HSE06 is almost never as stable as charge +1, except in Ga-rich films with no In.", "r²SCAN": 0.26, "LAK": 0.257, "HSE06": 0.26}, {"note": "Its form is shallow in r²SCAN, and may ionise in a larger cell. Its form is of a sort that in HSE06 is almost never as stable as charge +1, except in Ga-rich films with no In.", "r²SCAN": 0.228, "LAK": 0.227, "HSE06": 0.23}, {"note": "Its form is shallow in r²SCAN, and may ionise in a larger cell. Its form leaves a lasting rearrangement of the film. Its form is of a sort that in HSE06 is almost never as stable as charge +1, except in Ga-rich films with no In.", "r²SCAN": 0.26, "LAK": 0.256, "HSE06": 0.259}, {"note": "Its form is shallow in r²SCAN, and may ionise in a larger cell. Its form is of a sort that in HSE06 is almost never as stable as charge +1, except in Ga-rich films with no In.", "r²SCAN": 0.22, "LAK": 0.218, "HSE06": 0.222}, {"note": "Its form is shallow in r²SCAN, and may ionise in a larger cell. Its form lies over another that a wider search found at its site. Its form is of a sort that in HSE06 is almost never as stable as charge +1, except in Ga-rich films with no In.", "r²SCAN": 0.284, "LAK": 0.285, "HSE06": 0.287}, {"note": "Its form is shallow in r²SCAN, and may ionise in a larger cell. Its form leaves a lasting rearrangement of the film. Its form is of a sort that in HSE06 is almost never as stable as charge +1, except in Ga-rich films with no In.", "r²SCAN": 0.233, "LAK": 0.232, "HSE06": 0.234}, {"note": "Its form is of a sort that in HSE06 is almost never as stable as charge +1, except in Ga-rich films with no In. Its form relaxes to another structure in HSE06.", "r²SCAN": 0.155, "LAK": 0.151, "HSE06": 0.155}, {"note": "Its form leaves a lasting rearrangement of the film. Its form is of a sort that in HSE06 is almost never as stable as charge +1, except in Ga-rich films with no In.", "r²SCAN": 0.249, "LAK": 0.248}, {"note": "Its form leaves a lasting rearrangement of the film. Its form is of a sort that in HSE06 is almost never as stable as charge +1, except in Ga-rich films with no In.", "r²SCAN": 0.14, "LAK": 0.134, "HSE06": 0.139}, {"note": "Its form leaves a lasting rearrangement of the film. Its form is of a sort that in HSE06 is almost never as stable as charge +1, except in Ga-rich films with no In.", "r²SCAN": 0.24, "LAK": 0.238, "HSE06": 0.241}, {"note": "Its form is shallow in r²SCAN, and may ionise in a larger cell. Its form is of a sort that in HSE06 is almost never as stable as charge +1, except in Ga-rich films with no In.", "r²SCAN": 0.26, "LAK": 0.259, "HSE06": 0.261}, {"note": "Its form is shallow in r²SCAN, and may ionise in a larger cell. Its form leaves a lasting rearrangement of the film. Its form is of a sort that in HSE06 is almost never as stable as charge +1, except in Ga-rich films with no In.", "r²SCAN": 0.298, "LAK": 0.299, "HSE06": 0.3}, {"note": "Its form leaves a lasting rearrangement of the film. Its form is of a sort that in HSE06 is almost never as stable as charge +1, except in Ga-rich films with no In.", "r²SCAN": 0.199, "LAK": 0.197, "HSE06": 0.2}, {"note": "Its form is shallow in r²SCAN, and may ionise in a larger cell. Its form lies over another that a wider search found at its site. Its form is of a sort that in HSE06 is almost never as stable as charge +1, except in Ga-rich films with no In. Its form relaxes to another structure in HSE06.", "r²SCAN": 0.29, "LAK": 0.29, "HSE06": 0.292}, {"note": "Its form is shallow in r²SCAN, and may ionise in a larger cell. Its form is of a sort that in HSE06 is almost never as stable as charge +1, except in Ga-rich films with no In.", "r²SCAN": 0.286, "LAK": 0.286, "HSE06": 0.288}, {"note": "Its form leaves a lasting rearrangement of the film. Its form is of a sort that in HSE06 is almost never as stable as charge +1, except in Ga-rich films with no In.", "r²SCAN": 0.293, "LAK": 0.293, "HSE06": 0.294}]}, {"quantity": "the size of ¹¹⁵In's C_Q at the most changed metal within 4 Å at charge +1, in MHz", "methods_and_checks": ["Plane-wave PAW DFT in VASP 6.6.1, with the potentials In_d, Ga_d_GW, Zn, O and H, at 450 eV, in a periodic amorphous cell of about 72 metal atoms, made self-consistent at the one k-point (¼, ¼, ¼). Each run begins with a rough one in PBEsol, which in a charged cell gives a BRMIX warning, as it starts from neutral atoms. Every run is a single point at a structure that r²SCAN relaxed in our DFT code, in a cell that a learned potential had quenched. A defect's structure is a minimum from a search about one site. It needn't be the lowest there, nor its charge the stable one. The cell has one defect for about 100 O, and a uniform background cancels any charge. Its O are matched to the perfect film's by the least movement, which also names any vacant site, and a distance from the defect is from the nearest of that site and its H. r²SCAN and LAK are meta-GGAs, and HSE06 is a screened hybrid. A quadrupole coupling, as NMR sees it, is C_Q = eQV_zz/h, where V_zz is the largest principal value in size of the electric field gradient at the nucleus, with the atoms at rest and no spin. η is that tensor's asymmetry, from 0 to 1, and near 1 the sign of C_Q means little. Q is 2.85783 for ²H, −25.58 for ¹⁷O, 772 for ¹¹⁵In, 107 for ⁷¹Ga and 122 for ⁶⁷Zn, in mb (Pyykkö, Mol. Phys. 116, 1328, 2018), the last good to 8%. The cores are frozen, so their polarisation is left out. The atoms described are any H, any hydroxyl's O, the nearest metal to any H on metal and, where electrons are trapped, the nearby metal or pair of metals whose spheres gain most s electrons in r²SCAN. Beside an H, those must also match the metals that hold the electrons in our DFT code. If that leaves no O or no metal, the most changed one is added, which is that within 4 Å whose 1s level the defect moves most, up or down. In, Ga and Zn count as bonded to O within 2.65, 2.35 and 2.5 Å, and to H within 2.45, 2.2 and 2.25, and H to O within 1.3. Against PySCF's r²SCAN with all electrons in 11 small molecules, the gradients at In, Ga and Zn were on average 10 to 12% too small with the usual potentials, and 2 to 4% with semicore ones, which free the next s and p shells. With either they were about 4% too small at O, and 3% too large at H. In four cells of amorphous InGaZnO₄, semicore potentials raised In's by 10%, Ga's by 9% and Zn's by 4%. No value here is corrected for that. In five defects' cells with the usual potentials, a cutoff of 600 eV or four k-points moved an element's in r²SCAN by under 1% on average. No larger cell was tried, and no second code has repeated a film. Against seven measured couplings of Zn, Ga and O in crystalline oxides and hydroxides, r²SCAN's median miss was 20%, which misses our bar of 15%, LAK's 20% and HSE06's 18%. r²SCAN's were 20 to 26% too small at three Ga, 43% at the one Zn, and up to 17% too large at three O. With semicore potentials, which we tried afterwards, its median miss was 18%. We found none at In or H, or in a film."], "members": [{"member": "cell 1, site 126, In 21 (6 O)", "r²SCAN": 112.0, "LAK": 111.0, "HSE06": 118.0}, {"member": "cell 1, site 134, In 20 (5 O)", "note": "Its form leaves a lasting rearrangement of the film. Its form relaxes to another structure in HSE06.", "r²SCAN": 206.0, "LAK": 203.0, "HSE06": 215.0}, {"member": "cell 1, site 140, In 21 (5 O)", "note": "Its form leaves a lasting rearrangement of the film.", "r²SCAN": 293.0, "LAK": 291.0, "HSE06": 311.0}, {"member": "cell 1, site 98, In 23 (5 O)", "note": "Its form relaxes to another structure in HSE06.", "r²SCAN": 313.0, "LAK": 310.0, "HSE06": 326.0}, {"member": "cell 2, site 136, In 2 (5 O)", "note": "Its form lies over another that a wider search found at its site.", "r²SCAN": 79.0, "LAK": 79.0, "HSE06": 83.0}, {"member": "cell 2, site 171, In 19 (6 O)", "note": "Its form lies over another that a wider search found at its site.", "r²SCAN": 192.0, "LAK": 190.0, "HSE06": 204.0}, {"member": "cell 3, site 163, In 28 (6 O)", "r²SCAN": 232.0, "LAK": 233.0, "HSE06": 242.0}, {"note": "Its form leaves a lasting rearrangement of the film.", "r²SCAN": 85.0, "LAK": 85.0, "HSE06": 89.0}, {"member": "cell 3, site 166, In 43 (5 O)", "r²SCAN": 209.0, "LAK": 206.0, "HSE06": 218.0}, {"member": "cell 4, site 133, In 7 (5 O)", "r²SCAN": 321.0, "LAK": 317.0, "HSE06": 336.0}, {"member": "cell 4, site 160, In 20 (6 O)", "r²SCAN": 221.0, "LAK": 221.0, "HSE06": 234.0}, {"member": "cell 4, site 168, In 46 (6 O)", "r²SCAN": 142.0, "LAK": 140.0, "HSE06": 149.0}, {"member": "cell 4, site 98, In 37 (6 O)", "r²SCAN": 233.0, "LAK": 234.0}, {"member": "cell 5, site 103, In 0 (5 O)", "note": "Its form leaves a lasting rearrangement of the film. Its form lies over another that a wider search found at its site.", "r²SCAN": 256.0, "LAK": 253.0, "HSE06": 274.0}, {"member": "cell 5, site 151, In 42 (6 O)", "r²SCAN": 243.0, "LAK": 240.0, "HSE06": 254.0}, {"member": "cell 5, site 157, In 29 (6 O)", "note": "Its form leaves a lasting rearrangement of the film.", "r²SCAN": 204.0, "LAK": 199.0, "HSE06": 214.0}, {"r²SCAN": 349.0, "LAK": 343.0, "HSE06": 365.0}, {"member": "cell 6, site 170, In 28 (5 O)", "r²SCAN": 206.0, "LAK": 204.0, "HSE06": 220.0}, {"member": "cell 6, site 86, In 25 (6 O)", "r²SCAN": 237.0, "LAK": 236.0}, {"member": "cell 7, site 106, In 6 (6 O)", "note": "Its form leaves a lasting rearrangement of the film.", "r²SCAN": 141.0, "LAK": 139.0, "HSE06": 147.0}, {"member": "cell 7, site 164, In 27 (6 O)", "note": "Its form lies over another that a wider search found at its site.", "r²SCAN": 176.0, "LAK": 175.0, "HSE06": 186.0}, {"member": "cell 7, site 169, In 33 (5 O)", "r²SCAN": 243.0, "LAK": 239.0, "HSE06": 253.0}]}, {"quantity": "the size of ¹¹⁵In's C_Q at a metal with a share of the trapped electrons at charge −1 (with two electrons trapped on metals), in MHz", "methods_and_checks": ["Plane-wave PAW DFT in VASP 6.6.1, with the potentials In_d, Ga_d_GW, Zn, O and H, at 450 eV, in a periodic amorphous cell of about 72 metal atoms, made self-consistent at the one k-point (¼, ¼, ¼). Each run begins with a rough one in PBEsol, which in a charged cell gives a BRMIX warning, as it starts from neutral atoms. Every run is a single point at a structure that r²SCAN relaxed in our DFT code, in a cell that a learned potential had quenched. A defect's structure is a minimum from a search about one site. It needn't be the lowest there, nor its charge the stable one. The cell has one defect for about 100 O, and a uniform background cancels any charge. Its O are matched to the perfect film's by the least movement, which also names any vacant site, and a distance from the defect is from the nearest of that site and its H. r²SCAN and LAK are meta-GGAs, and HSE06 is a screened hybrid. A quadrupole coupling, as NMR sees it, is C_Q = eQV_zz/h, where V_zz is the largest principal value in size of the electric field gradient at the nucleus, with the atoms at rest and no spin. η is that tensor's asymmetry, from 0 to 1, and near 1 the sign of C_Q means little. Q is 2.85783 for ²H, −25.58 for ¹⁷O, 772 for ¹¹⁵In, 107 for ⁷¹Ga and 122 for ⁶⁷Zn, in mb (Pyykkö, Mol. Phys. 116, 1328, 2018), the last good to 8%. The cores are frozen, so their polarisation is left out. The atoms described are any H, any hydroxyl's O, the nearest metal to any H on metal and, where electrons are trapped, the nearby metal or pair of metals whose spheres gain most s electrons in r²SCAN. Beside an H, those must also match the metals that hold the electrons in our DFT code. If that leaves no O or no metal, the most changed one is added, which is that within 4 Å whose 1s level the defect moves most, up or down. In, Ga and Zn count as bonded to O within 2.65, 2.35 and 2.5 Å, and to H within 2.45, 2.2 and 2.25, and H to O within 1.3. Against PySCF's r²SCAN with all electrons in 11 small molecules, the gradients at In, Ga and Zn were on average 10 to 12% too small with the usual potentials, and 2 to 4% with semicore ones, which free the next s and p shells. With either they were about 4% too small at O, and 3% too large at H. In four cells of amorphous InGaZnO₄, semicore potentials raised In's by 10%, Ga's by 9% and Zn's by 4%. No value here is corrected for that. In five defects' cells with the usual potentials, a cutoff of 600 eV or four k-points moved an element's in r²SCAN by under 1% on average. No larger cell was tried, and no second code has repeated a film. Against seven measured couplings of Zn, Ga and O in crystalline oxides and hydroxides, r²SCAN's median miss was 20%, which misses our bar of 15%, LAK's 20% and HSE06's 18%. r²SCAN's were 20 to 26% too small at three Ga, 43% at the one Zn, and up to 17% too large at three O. With semicore potentials, which we tried afterwards, its median miss was 18%. We found none at In or H, or in a film."], "members": [{"member": "cell 1, site 126, In 36 (4 O)", "note": "Its form is shallow in r²SCAN, and may ionise in a larger cell. Its form is of a sort that in HSE06 is almost never as stable as charge +1, except in Ga-rich films with no In.", "r²SCAN": 175.0, "LAK": 184.0, "HSE06": 185.0}, {"member": "cell 1, site 134, In 0 (4 O)", "note": "Its form is shallow in r²SCAN, and may ionise in a larger cell. Its form leaves a lasting rearrangement of the film. Its form is of a sort that in HSE06 is almost never as stable as charge +1, except in Ga-rich films with no In.", "r²SCAN": 275.0, "LAK": 276.0, "HSE06": 291.0}, {"member": "cell 1, site 134, In 19 (4 O)", "note": "Its form is shallow in r²SCAN, and may ionise in a larger cell. Its form leaves a lasting rearrangement of the film. Its form is of a sort that in HSE06 is almost never as stable as charge +1, except in Ga-rich films with no In.", "r²SCAN": 136.0, "LAK": 149.0, "HSE06": 153.0}, {"member": "cell 1, site 140, In 17 (5 O)", "note": "Its form is shallow in r²SCAN, and may ionise in a larger cell. Its form is of a sort that in HSE06 is almost never as stable as charge +1, except in Ga-rich films with no In.", "r²SCAN": 272.0, "LAK": 285.0, "HSE06": 294.0}, {"member": "cell 1, site 98, In 39 (3 O)", "note": "Its form leaves a lasting rearrangement of the film. Its form is of a sort that in HSE06 is almost never as stable as charge +1, except in Ga-rich films with no In.", "r²SCAN": 286.0, "LAK": 297.0, "HSE06": 305.0}, {"member": "cell 1, site 98, In 7 (4 O)", "note": "Its form leaves a lasting rearrangement of the film. Its form is of a sort that in HSE06 is almost never as stable as charge +1, except in Ga-rich films with no In.", "r²SCAN": 330.0, "LAK": 339.0, "HSE06": 349.0}, {"member": "cell 2, site 130, In 23 (4 O)", "note": "Its form is shallow in r²SCAN, and may ionise in a larger cell. Its form is of a sort that in HSE06 is almost never as stable as charge +1, except in Ga-rich films with no In.", "r²SCAN": 325.0, "LAK": 340.0, "HSE06": 351.0}, {"member": "cell 2, site 136, In 30 (3 O)", "note": "Its form is of a sort that in HSE06 is almost never as stable as charge +1, except in Ga-rich films with no In.", "r²SCAN": 364.0, "LAK": 375.0, "HSE06": 388.0}, {"member": "cell 2, site 167, In 28 (4 O)", "note": "Its form leaves a lasting rearrangement of the film. Its form lies over another that a wider search found at its site. Its form is of a sort that in HSE06 is almost never as stable as charge +1, except in Ga-rich films with no In.", "r²SCAN": 223.0, "LAK": 230.0, "HSE06": 236.0}, {"member": "cell 2, site 167, In 9 (4 O)", "note": "Its form leaves a lasting rearrangement of the film. Its form lies over another that a wider search found at its site. Its form is of a sort that in HSE06 is almost never as stable as charge +1, except in Ga-rich films with no In.", "r²SCAN": 277.0, "LAK": 278.0, "HSE06": 290.0}, {"member": "cell 2, site 167, from a search of the whole cell, In 20 (4 O)", "note": "Its form leaves a lasting rearrangement of the film. Its form is of a sort that in HSE06 is almost never as stable as charge +1, except in Ga-rich films with no In.", "r²SCAN": 385.0, "LAK": 400.0, "HSE06": 410.0}, {"member": "cell 2, site 167, from a search of the whole cell, In 38 (5 O)", "note": "Its form leaves a lasting rearrangement of the film. Its form is of a sort that in HSE06 is almost never as stable as charge +1, except in Ga-rich films with no In.", "r²SCAN": 64.0, "LAK": 71.0, "HSE06": 72.0}, {"member": "cell 2, site 171, In 28 (4 O)", "note": "Its form leaves a lasting rearrangement of the film. Its form is of a sort that in HSE06 is almost never as stable as charge +1, except in Ga-rich films with no In.", "r²SCAN": 221.0, "LAK": 238.0, "HSE06": 238.0}, {"member": "cell 2, site 171, In 9 (4 O)", "note": "Its form leaves a lasting rearrangement of the film. Its form is of a sort that in HSE06 is almost never as stable as charge +1, except in Ga-rich films with no In.", "r²SCAN": 283.0, "LAK": 287.0, "HSE06": 297.0}, {"member": "cell 3, site 163, In 28 (5 O)", "note": "Its form leaves a lasting rearrangement of the film. Its form lies over another that a wider search found at its site. Its form is of a sort that in HSE06 is almost never as stable as charge +1, except in Ga-rich films with no In. Its form relaxes to another structure in HSE06.", "r²SCAN": 225.0, "LAK": 216.0, "HSE06": 230.0}, {"member": "cell 3, site 163, In 40 (3 O)", "note": "Its form leaves a lasting rearrangement of the film. Its form lies over another that a wider search found at its site. Its form is of a sort that in HSE06 is almost never as stable as charge +1, except in Ga-rich films with no In. Its form relaxes to another structure in HSE06.", "r²SCAN": 257.0, "LAK": 273.0, "HSE06": 273.0}, {"member": "cell 3, site 163, from a search of the whole cell, In 19 (3 O)", "note": "Its form is shallow in r²SCAN, and may ionise in a larger cell. Its form is of a sort that in HSE06 is almost never as stable as charge +1, except in Ga-rich films with no In.", "r²SCAN": 436.0, "LAK": 447.0, "HSE06": 467.0}, {"member": "cell 3, site 163, from a search of the whole cell, In 22 (5 O)", "note": "Its form is shallow in r²SCAN, and may ionise in a larger cell. Its form is of a sort that in HSE06 is almost never as stable as charge +1, except in Ga-rich films with no In.", "r²SCAN": 315.0, "LAK": 318.0, "HSE06": 333.0}, {"note": "Its form is of a sort that in HSE06 is almost never as stable as charge +1, except in Ga-rich films with no In."}, {"note": "Its form is of a sort that in HSE06 is almost never as stable as charge +1, except in Ga-rich films with no In."}, {"member": "cell 3, site 166, In 27 (4 O)", "note": "Its form leaves a lasting rearrangement of the film. Its form is of a sort that in HSE06 is almost never as stable as charge +1, except in Ga-rich films with no In.", "r²SCAN": 263.0, "LAK": 272.0, "HSE06": 279.0}, {"member": "cell 3, site 166, In 6 (3 O)", "note": "Its form leaves a lasting rearrangement of the film. Its form is of a sort that in HSE06 is almost never as stable as charge +1, except in Ga-rich films with no In.", "r²SCAN": 365.0, "LAK": 366.0, "HSE06": 382.0}, {"member": "cell 3, site 84, In 29 (4 O)", "note": "Its form leaves a lasting rearrangement of the film. Its form is of a sort that in HSE06 is almost never as stable as charge +1, except in Ga-rich films with no In.", "r²SCAN": 205.0, "LAK": 221.0, "HSE06": 221.0}, {"member": "cell 3, site 84, In 47 (5 O)", "note": "Its form leaves a lasting rearrangement of the film. Its form is of a sort that in HSE06 is almost never as stable as charge +1, except in Ga-rich films with no In.", "r²SCAN": 281.0, "LAK": 283.0, "HSE06": 296.0}, {"member": "cell 4, site 133, In 24 (4 O)", "note": "Its form is shallow in r²SCAN, and may ionise in a larger cell. Its form is of a sort that in HSE06 is almost never as stable as charge +1, except in Ga-rich films with no In.", "r²SCAN": 320.0, "LAK": 330.0, "HSE06": 346.0}, {"member": "cell 4, site 168, In 24 (4 O)", "note": "Its form is shallow in r²SCAN, and may ionise in a larger cell. Its form leaves a lasting rearrangement of the film. Its form is of a sort that in HSE06 is almost never as stable as charge +1, except in Ga-rich films with no In.", "r²SCAN": 211.0, "LAK": 220.0, "HSE06": 233.0}, {"member": "cell 4, site 98, In 27 (4 O)", "note": "Its form is shallow in r²SCAN, and may ionise in a larger cell. Its form is of a sort that in HSE06 is almost never as stable as charge +1, except in Ga-rich films with no In.", "r²SCAN": 223.0, "LAK": 224.0, "HSE06": 234.0}, {"member": "cell 5, site 103, In 0 (4 O)", "note": "Its form is shallow in r²SCAN, and may ionise in a larger cell. Its form lies over another that a wider search found at its site. Its form is of a sort that in HSE06 is almost never as stable as charge +1, except in Ga-rich films with no In.", "r²SCAN": 168.0, "LAK": 171.0, "HSE06": 182.0}, {"member": "cell 5, site 151, In 13 (5 O)", "note": "Its form is shallow in r²SCAN, and may ionise in a larger cell. Its form leaves a lasting rearrangement of the film. Its form is of a sort that in HSE06 is almost never as stable as charge +1, except in Ga-rich films with no In.", "r²SCAN": 114.0, "LAK": 104.0, "HSE06": 112.0}, {"member": "cell 5, site 151, In 45 (4 O)", "note": "Its form is shallow in r²SCAN, and may ionise in a larger cell. Its form leaves a lasting rearrangement of the film. Its form is of a sort that in HSE06 is almost never as stable as charge +1, except in Ga-rich films with no In.", "r²SCAN": 278.0, "LAK": 285.0, "HSE06": 298.0}, {"member": "cell 5, site 157, In 19 (3 O)", "note": "Its form is of a sort that in HSE06 is almost never as stable as charge +1, except in Ga-rich films with no In. Its form relaxes to another structure in HSE06.", "r²SCAN": 291.0, "LAK": 297.0, "HSE06": 307.0}, {"member": "cell 5, site 157, In 5 (4 O)", "note": "Its form is of a sort that in HSE06 is almost never as stable as charge +1, except in Ga-rich films with no In. Its form relaxes to another structure in HSE06.", "r²SCAN": 312.0, "LAK": 315.0, "HSE06": 328.0}, {"note": "Its form leaves a lasting rearrangement of the film. Its form is of a sort that in HSE06 is almost never as stable as charge +1, except in Ga-rich films with no In.", "r²SCAN": 182.0, "LAK": 186.0, "HSE06": 192.0}, {"member": "cell 6, site 143, In 27 (3 O)", "note": "Its form leaves a lasting rearrangement of the film. Its form is of a sort that in HSE06 is almost never as stable as charge +1, except in Ga-rich films with no In.", "r²SCAN": 307.0, "LAK": 316.0, "HSE06": 326.0}, {"member": "cell 6, site 143, In 4 (3 O)", "note": "Its form leaves a lasting rearrangement of the film. Its form is of a sort that in HSE06 is almost never as stable as charge +1, except in Ga-rich films with no In.", "r²SCAN": 344.0, "LAK": 348.0, "HSE06": 363.0}, {"member": "cell 6, site 170, In 25 (4 O)", "note": "Its form leaves a lasting rearrangement of the film. Its form is of a sort that in HSE06 is almost never as stable as charge +1, except in Ga-rich films with no In.", "r²SCAN": 135.0, "LAK": 127.0, "HSE06": 136.0}, {"member": "cell 6, site 170, In 40 (6 O)", "note": "Its form leaves a lasting rearrangement of the film. Its form is of a sort that in HSE06 is almost never as stable as charge +1, except in Ga-rich films with no In.", "r²SCAN": 353.0, "LAK": 370.0, "HSE06": 376.0}, {"member": "cell 6, site 173, In 14 (5 O)", "note": "Its form is shallow in r²SCAN, and may ionise in a larger cell. Its form is of a sort that in HSE06 is almost never as stable as charge +1, except in Ga-rich films with no In.", "r²SCAN": 202.0, "LAK": 207.0, "HSE06": 217.0}, {"member": "cell 6, site 173, In 31 (4 O)", "note": "Its form is shallow in r²SCAN, and may ionise in a larger cell. Its form is of a sort that in HSE06 is almost never as stable as charge +1, except in Ga-rich films with no In.", "r²SCAN": 305.0, "LAK": 315.0, "HSE06": 326.0}, {"member": "cell 7, site 106, In 19 (4 O)", "note": "Its form leaves a lasting rearrangement of the film. Its form is of a sort that in HSE06 is almost never as stable as charge +1, except in Ga-rich films with no In.", "r²SCAN": 266.0, "LAK": 277.0, "HSE06": 283.0}, {"member": "cell 7, site 106, In 4 (3 O)", "note": "Its form leaves a lasting rearrangement of the film. Its form is of a sort that in HSE06 is almost never as stable as charge +1, except in Ga-rich films with no In.", "r²SCAN": 277.0, "LAK": 291.0, "HSE06": 291.0}, {"member": "cell 7, site 130, In 26 (5 O)", "note": "Its form is shallow in r²SCAN, and may ionise in a larger cell. Its form lies over another that a wider search found at its site. Its form is of a sort that in HSE06 is almost never as stable as charge +1, except in Ga-rich films with no In. Its form relaxes to another structure in HSE06.", "r²SCAN": 145.0, "LAK": 154.0, "HSE06": 152.0}, {"member": "cell 7, site 130, In 39 (3 O)", "note": "Its form is shallow in r²SCAN, and may ionise in a larger cell. Its form lies over another that a wider search found at its site. Its form is of a sort that in HSE06 is almost never as stable as charge +1, except in Ga-rich films with no In. Its form relaxes to another structure in HSE06.", "r²SCAN": 183.0, "LAK": 201.0, "HSE06": 201.0}, {"member": "cell 7, site 164, In 2 (3 O)", "note": "Its form is shallow in r²SCAN, and may ionise in a larger cell. Its form is of a sort that in HSE06 is almost never as stable as charge +1, except in Ga-rich films with no In.", "r²SCAN": 331.0, "LAK": 345.0, "HSE06": 359.0}, {"member": "cell 7, site 169, In 29 (3 O)", "note": "Its form leaves a lasting rearrangement of the film. Its form is of a sort that in HSE06 is almost never as stable as charge +1, except in Ga-rich films with no In.", "r²SCAN": 197.0, "LAK": 207.0, "HSE06": 209.0}, {"member": "cell 7, site 169, In 45 (3 O)", "note": "Its form leaves a lasting rearrangement of the film. Its form is of a sort that in HSE06 is almost never as stable as charge +1, except in Ga-rich films with no In.", "r²SCAN": 316.0, "LAK": 325.0, "HSE06": 335.0}]}, {"quantity": "the size of ¹⁷O's C_Q at a hydroxyl's O at charge +1, in MHz", "methods_and_checks": ["Plane-wave PAW DFT in VASP 6.6.1, with the potentials In_d, Ga_d_GW, Zn, O and H, at 450 eV, in a periodic amorphous cell of about 72 metal atoms, made self-consistent at the one k-point (¼, ¼, ¼). Each run begins with a rough one in PBEsol, which in a charged cell gives a BRMIX warning, as it starts from neutral atoms. Every run is a single point at a structure that r²SCAN relaxed in our DFT code, in a cell that a learned potential had quenched. A defect's structure is a minimum from a search about one site. It needn't be the lowest there, nor its charge the stable one. The cell has one defect for about 100 O, and a uniform background cancels any charge. Its O are matched to the perfect film's by the least movement, which also names any vacant site, and a distance from the defect is from the nearest of that site and its H. r²SCAN and LAK are meta-GGAs, and HSE06 is a screened hybrid. A quadrupole coupling, as NMR sees it, is C_Q = eQV_zz/h, where V_zz is the largest principal value in size of the electric field gradient at the nucleus, with the atoms at rest and no spin. η is that tensor's asymmetry, from 0 to 1, and near 1 the sign of C_Q means little. Q is 2.85783 for ²H, −25.58 for ¹⁷O, 772 for ¹¹⁵In, 107 for ⁷¹Ga and 122 for ⁶⁷Zn, in mb (Pyykkö, Mol. Phys. 116, 1328, 2018), the last good to 8%. The cores are frozen, so their polarisation is left out. The atoms described are any H, any hydroxyl's O, the nearest metal to any H on metal and, where electrons are trapped, the nearby metal or pair of metals whose spheres gain most s electrons in r²SCAN. Beside an H, those must also match the metals that hold the electrons in our DFT code. If that leaves no O or no metal, the most changed one is added, which is that within 4 Å whose 1s level the defect moves most, up or down. In, Ga and Zn count as bonded to O within 2.65, 2.35 and 2.5 Å, and to H within 2.45, 2.2 and 2.25, and H to O within 1.3. Against PySCF's r²SCAN with all electrons in 11 small molecules, the gradients at In, Ga and Zn were on average 10 to 12% too small with the usual potentials, and 2 to 4% with semicore ones, which free the next s and p shells. With either they were about 4% too small at O, and 3% too large at H. In four cells of amorphous InGaZnO₄, semicore potentials raised In's by 10%, Ga's by 9% and Zn's by 4%. No value here is corrected for that. In five defects' cells with the usual potentials, a cutoff of 600 eV or four k-points moved an element's in r²SCAN by under 1% on average. No larger cell was tried, and no second code has repeated a film. Against seven measured couplings of Zn, Ga and O in crystalline oxides and hydroxides, r²SCAN's median miss was 20%, which misses our bar of 15%, LAK's 20% and HSE06's 18%. r²SCAN's were 20 to 26% too small at three Ga, 43% at the one Zn, and up to 17% too large at three O. With semicore potentials, which we tried afterwards, its median miss was 18%. We found none at In or H, or in a film."], "members": [{"member": "cell 1, site 126, O 101 (In3)", "r²SCAN": 4.89, "LAK": 5.34, "HSE06": 4.85}, {"member": "cell 1, site 134, O 120 (In3)", "note": "Its form leaves a lasting rearrangement of the film. Its form relaxes to another structure in HSE06.", "r²SCAN": 5.54, "LAK": 5.77, "HSE06": 5.55}, {"member": "cell 1, site 140, O 112 (In2)", "note": "Its form leaves a lasting rearrangement of the film.", "r²SCAN": 4.92, "LAK": 5.01, "HSE06": 5.01}, {"member": "cell 1, site 98, O 106 (In2)", "note": "Its form relaxes to another structure in HSE06.", "r²SCAN": 4.96, "LAK": 5.22, "HSE06": 5.0}, {"member": "cell 2, site 130, O 143 (InGaZn)", "note": "Its form leaves a lasting rearrangement of the film. Its form lies over another that a wider search found at its site.", "r²SCAN": 2.88, "LAK": 3.19, "HSE06": 2.89}, {"member": "cell 2, site 136, O 113 (In2Zn)", "note": "Its form lies over another that a wider search found at its site.", "r²SCAN": 4.76, "LAK": 5.03, "HSE06": 4.76}, {"member": "cell 2, site 167, O 127 (In2Ga)", "r²SCAN": 6.16, "LAK": 6.46, "HSE06": 6.11}, {"member": "cell 2, site 171, O 117 (In3)", "note": "Its form lies over another that a wider search found at its site.", "r²SCAN": 5.07, "LAK": 5.41, "HSE06": 5.02}, {"member": "cell 3, site 163, O 145 (In3)", "LAK": 6.32, "HSE06": 5.9}, {"note": "Its form leaves a lasting rearrangement of the film.", "r²SCAN": 3.78, "LAK": 4.08, "HSE06": 3.8}, {"member": "cell 3, site 166, O 77 (In3)", "r²SCAN": 4.1, "LAK": 4.42, "HSE06": 4.07}, {"member": "cell 3, site 84, O 172 (In2Zn)", "r²SCAN": 4.35, "LAK": 4.64, "HSE06": 4.37}, {"member": "cell 4, site 133, O 153 (In2Zn)", "r²SCAN": 3.45, "LAK": 3.86, "HSE06": 3.41}, {"member": "cell 4, site 160, O 114 (In2)", "r²SCAN": 4.76, "LAK": 4.79, "HSE06": 4.93}, {"member": "cell 4, site 168, O 169 (In2Ga)", "r²SCAN": 4.65, "LAK": 4.94, "HSE06": 4.65}, {"member": "cell 4, site 98, O 73 (In2Zn)", "r²SCAN": 5.87, "HSE06": 5.84}, {"member": "cell 5, site 103, O 161 (In2Ga)", "note": "Its form leaves a lasting rearrangement of the film. Its form lies over another that a wider search found at its site.", "r²SCAN": 4.77, "LAK": 4.97, "HSE06": 4.79}, {"member": "cell 5, site 103, from a later search, O 107 (In2)", "r²SCAN": 6.48, "LAK": 6.73, "HSE06": 6.55}, {"member": "cell 5, site 151, O 132 (In3)", "r²SCAN": 3.57, "LAK": 3.92, "HSE06": 3.5}, {"member": "cell 5, site 157, O 74 (InGa)", "note": "Its form leaves a lasting rearrangement of the film.", "r²SCAN": 5.98, "LAK": 6.17, "HSE06": 6.0}, {"r²SCAN": 6.5, "LAK": 6.8, "HSE06": 6.43}, {"member": "cell 6, site 143, O 94 (In3)", "note": "Its form leaves a lasting rearrangement of the film. Its form relaxes to another structure in HSE06.", "r²SCAN": 4.89, "LAK": 5.11, "HSE06": 4.93}, {"member": "cell 6, site 170, O 127 (In3)", "r²SCAN": 5.46, "LAK": 5.8, "HSE06": 5.41}, {"member": "cell 6, site 173, O 104 (InZn2)", "note": "Its form lies over another that a wider search found at its site.", "r²SCAN": 5.63, "LAK": 5.99, "HSE06": 5.62}, {"member": "cell 6, site 173, from a later search, O 130 (In2Ga)", "r²SCAN": 4.99, "LAK": 5.18, "HSE06": 5.07}, {"member": "cell 6, site 86, O 147 (InGa)", "r²SCAN": 6.23, "LAK": 6.5, "HSE06": 6.3}, {"member": "cell 7, site 106, O 137 (In3)", "note": "Its form leaves a lasting rearrangement of the film.", "r²SCAN": 5.21, "LAK": 5.55, "HSE06": 5.16}, {"member": "cell 7, site 130, O 135 (InGaZn)", "r²SCAN": 3.02, "LAK": 3.28, "HSE06": 3.08}, {"member": "cell 7, site 164, O 119 (In3)", "note": "Its form lies over another that a wider search found at its site.", "r²SCAN": 6.75, "LAK": 7.06, "HSE06": 6.75}, {"member": "cell 7, site 169, O 151 (In2Zn)", "r²SCAN": 4.41, "LAK": 4.73, "HSE06": 4.39}]}, {"quantity": "the size of ¹⁷O's C_Q at a hydroxyl's O at charge −1 (with two electrons trapped on metals), in MHz", "methods_and_checks": ["Plane-wave PAW DFT in VASP 6.6.1, with the potentials In_d, Ga_d_GW, Zn, O and H, at 450 eV, in a periodic amorphous cell of about 72 metal atoms, made self-consistent at the one k-point (¼, ¼, ¼). Each run begins with a rough one in PBEsol, which in a charged cell gives a BRMIX warning, as it starts from neutral atoms. Every run is a single point at a structure that r²SCAN relaxed in our DFT code, in a cell that a learned potential had quenched. A defect's structure is a minimum from a search about one site. It needn't be the lowest there, nor its charge the stable one. The cell has one defect for about 100 O, and a uniform background cancels any charge. Its O are matched to the perfect film's by the least movement, which also names any vacant site, and a distance from the defect is from the nearest of that site and its H. r²SCAN and LAK are meta-GGAs, and HSE06 is a screened hybrid. A quadrupole coupling, as NMR sees it, is C_Q = eQV_zz/h, where V_zz is the largest principal value in size of the electric field gradient at the nucleus, with the atoms at rest and no spin. η is that tensor's asymmetry, from 0 to 1, and near 1 the sign of C_Q means little. Q is 2.85783 for ²H, −25.58 for ¹⁷O, 772 for ¹¹⁵In, 107 for ⁷¹Ga and 122 for ⁶⁷Zn, in mb (Pyykkö, Mol. Phys. 116, 1328, 2018), the last good to 8%. The cores are frozen, so their polarisation is left out. The atoms described are any H, any hydroxyl's O, the nearest metal to any H on metal and, where electrons are trapped, the nearby metal or pair of metals whose spheres gain most s electrons in r²SCAN. Beside an H, those must also match the metals that hold the electrons in our DFT code. If that leaves no O or no metal, the most changed one is added, which is that within 4 Å whose 1s level the defect moves most, up or down. In, Ga and Zn count as bonded to O within 2.65, 2.35 and 2.5 Å, and to H within 2.45, 2.2 and 2.25, and H to O within 1.3. Against PySCF's r²SCAN with all electrons in 11 small molecules, the gradients at In, Ga and Zn were on average 10 to 12% too small with the usual potentials, and 2 to 4% with semicore ones, which free the next s and p shells. With either they were about 4% too small at O, and 3% too large at H. In four cells of amorphous InGaZnO₄, semicore potentials raised In's by 10%, Ga's by 9% and Zn's by 4%. No value here is corrected for that. In five defects' cells with the usual potentials, a cutoff of 600 eV or four k-points moved an element's in r²SCAN by under 1% on average. No larger cell was tried, and no second code has repeated a film. Against seven measured couplings of Zn, Ga and O in crystalline oxides and hydroxides, r²SCAN's median miss was 20%, which misses our bar of 15%, LAK's 20% and HSE06's 18%. r²SCAN's were 20 to 26% too small at three Ga, 43% at the one Zn, and up to 17% too large at three O. With semicore potentials, which we tried afterwards, its median miss was 18%. We found none at In or H, or in a film."], "members": [{"member": "cell 1, site 126, O 109 (InGa)", "note": "Its form is shallow in r²SCAN, and may ionise in a larger cell. Its form is of a sort that in HSE06 is almost never as stable as charge +1, except in Ga-rich films with no In.", "r²SCAN": 7.32, "LAK": 7.46, "HSE06": 7.4}, {"member": "cell 1, site 134, O 120 (In3)", "note": "Its form is shallow in r²SCAN, and may ionise in a larger cell. Its form leaves a lasting rearrangement of the film. Its form is of a sort that in HSE06 is almost never as stable as charge +1, except in Ga-rich films with no In.", "r²SCAN": 6.05, "LAK": 6.47, "HSE06": 5.95}, {"member": "cell 1, site 140, O 121 (InZn)", "note": "Its form is shallow in r²SCAN, and may ionise in a larger cell. Its form is of a sort that in HSE06 is almost never as stable as charge +1, except in Ga-rich films with no In.", "r²SCAN": 5.95, "LAK": 6.15, "HSE06": 6.05}, {"member": "cell 1, site 98, O 117 (In2)", "note": "Its form leaves a lasting rearrangement of the film. Its form is of a sort that in HSE06 is almost never as stable as charge +1, except in Ga-rich films with no In.", "r²SCAN": 3.97, "LAK": 3.94, "HSE06": 4.11}, {"member": "cell 2, site 130, O 156 (In2Zn)", "note": "Its form is shallow in r²SCAN, and may ionise in a larger cell. Its form is of a sort that in HSE06 is almost never as stable as charge +1, except in Ga-rich films with no In.", "r²SCAN": 5.86, "LAK": 6.03, "HSE06": 5.79}, {"member": "cell 2, site 136, O 131 (In2Zn)", "note": "Its form is of a sort that in HSE06 is almost never as stable as charge +1, except in Ga-rich films with no In.", "r²SCAN": 2.75, "LAK": 3.08, "HSE06": 2.78}, {"member": "cell 2, site 167, O 94 (InGa)", "note": "Its form leaves a lasting rearrangement of the film. Its form lies over another that a wider search found at its site. Its form is of a sort that in HSE06 is almost never as stable as charge +1, except in Ga-rich films with no In.", "r²SCAN": 6.85, "LAK": 7.08, "HSE06": 6.88}, {"member": "cell 2, site 167, from a search of the whole cell, O 105 (In2Zn)", "note": "Its form leaves a lasting rearrangement of the film. Its form is of a sort that in HSE06 is almost never as stable as charge +1, except in Ga-rich films with no In.", "r²SCAN": 5.74, "LAK": 6.09, "HSE06": 5.71}, {"member": "cell 2, site 171, O 133 (In2Zn)", "note": "Its form leaves a lasting rearrangement of the film. Its form is of a sort that in HSE06 is almost never as stable as charge +1, except in Ga-rich films with no In.", "r²SCAN": 3.66, "LAK": 3.86, "HSE06": 3.7}, {"member": "cell 3, site 163, O 123 (In2)", "note": "Its form leaves a lasting rearrangement of the film. Its form lies over another that a wider search found at its site. Its form is of a sort that in HSE06 is almost never as stable as charge +1, except in Ga-rich films with no In. Its form relaxes to another structure in HSE06.", "r²SCAN": 6.75, "LAK": 6.62, "HSE06": 6.93}, {"member": "cell 3, site 163, from a search of the whole cell, O 158 (In2)", "note": "Its form is shallow in r²SCAN, and may ionise in a larger cell. Its form is of a sort that in HSE06 is almost never as stable as charge +1, except in Ga-rich films with no In.", "r²SCAN": 4.8, "LAK": 5.04, "HSE06": 4.87}, {"note": "Its form is of a sort that in HSE06 is almost never as stable as charge +1, except in Ga-rich films with no In."}, {"member": "cell 3, site 166, O 166 (InGa)", "note": "Its form leaves a lasting rearrangement of the film. Its form is of a sort that in HSE06 is almost never as stable as charge +1, except in Ga-rich films with no In.", "r²SCAN": 5.0, "LAK": 5.21, "HSE06": 5.04}, {"member": "cell 3, site 84, O 111 (In3)", "note": "Its form leaves a lasting rearrangement of the film. Its form is of a sort that in HSE06 is almost never as stable as charge +1, except in Ga-rich films with no In.", "r²SCAN": 5.32, "LAK": 5.71, "HSE06": 5.25}, {"member": "cell 4, site 133, O 74 (In3)", "note": "Its form is shallow in r²SCAN, and may ionise in a larger cell. Its form is of a sort that in HSE06 is almost never as stable as charge +1, except in Ga-rich films with no In.", "r²SCAN": 6.39, "LAK": 6.67, "HSE06": 6.19}, {"member": "cell 4, site 160, O 140 (InZn2)", "note": "Its form is shallow in r²SCAN, and may ionise in a larger cell. Its form is of a sort that in HSE06 is almost never as stable as charge +1, except in Ga-rich films with no In.", "r²SCAN": 5.06, "LAK": 5.46, "HSE06": 5.19}, {"member": "cell 4, site 168, O 163 (In2)", "note": "Its form is shallow in r²SCAN, and may ionise in a larger cell. Its form leaves a lasting rearrangement of the film. Its form is of a sort that in HSE06 is almost never as stable as charge +1, except in Ga-rich films with no In.", "r²SCAN": 5.62, "LAK": 5.72, "HSE06": 5.38}, {"member": "cell 4, site 98, O 73 (In3)", "note": "Its form is shallow in r²SCAN, and may ionise in a larger cell. Its form is of a sort that in HSE06 is almost never as stable as charge +1, except in Ga-rich films with no In.", "r²SCAN": 4.26, "LAK": 4.7, "HSE06": 4.4}, {"member": "cell 5, site 103, O 100 (In2Zn)", "note": "Its form is shallow in r²SCAN, and may ionise in a larger cell. Its form lies over another that a wider search found at its site. Its form is of a sort that in HSE06 is almost never as stable as charge +1, except in Ga-rich films with no In.", "r²SCAN": 6.28, "LAK": 6.66, "HSE06": 6.21}, {"member": "cell 5, site 151, O 87 (In2Zn)", "note": "Its form is shallow in r²SCAN, and may ionise in a larger cell. Its form leaves a lasting rearrangement of the film. Its form is of a sort that in HSE06 is almost never as stable as charge +1, except in Ga-rich films with no In.", "r²SCAN": 5.31, "LAK": 5.65, "HSE06": 5.29}, {"member": "cell 5, site 157, O 110 (In2Ga)", "note": "Its form is of a sort that in HSE06 is almost never as stable as charge +1, except in Ga-rich films with no In. Its form relaxes to another structure in HSE06.", "r²SCAN": 3.89, "LAK": 4.16, "HSE06": 3.87}, {"note": "Its form leaves a lasting rearrangement of the film. Its form is of a sort that in HSE06 is almost never as stable as charge +1, except in Ga-rich films with no In.", "r²SCAN": 6.22, "LAK": 6.02, "HSE06": 6.44}, {"member": "cell 6, site 143, O 91 (In2)", "note": "Its form leaves a lasting rearrangement of the film. Its form is of a sort that in HSE06 is almost never as stable as charge +1, except in Ga-rich films with no In.", "r²SCAN": 3.3, "LAK": 3.16, "HSE06": 3.48}, {"member": "cell 6, site 170, O 170 (In3)", "note": "Its form leaves a lasting rearrangement of the film. Its form is of a sort that in HSE06 is almost never as stable as charge +1, except in Ga-rich films with no In.", "r²SCAN": 5.51, "LAK": 5.85, "HSE06": 5.49}, {"member": "cell 6, site 173, O 96 (In2)", "note": "Its form is shallow in r²SCAN, and may ionise in a larger cell. Its form is of a sort that in HSE06 is almost never as stable as charge +1, except in Ga-rich films with no In.", "r²SCAN": 6.25, "LAK": 6.52, "HSE06": 6.23}, {"member": "cell 6, site 86, O 152 (InZn)", "note": "Its form is shallow in r²SCAN, and may ionise in a larger cell. Its form leaves a lasting rearrangement of the film. Its form is of a sort that in HSE06 is almost never as stable as charge +1, except in Ga-rich films with no In.", "r²SCAN": 6.5, "LAK": 6.76, "HSE06": 6.54}, {"member": "cell 7, site 106, O 106 (In3)", "note": "Its form leaves a lasting rearrangement of the film. Its form is of a sort that in HSE06 is almost never as stable as charge +1, except in Ga-rich films with no In.", "r²SCAN": 3.94, "LAK": 4.32, "HSE06": 3.89}, {"member": "cell 7, site 130, O 113 (In3)", "note": "Its form is shallow in r²SCAN, and may ionise in a larger cell. Its form lies over another that a wider search found at its site. Its form is of a sort that in HSE06 is almost never as stable as charge +1, except in Ga-rich films with no In. Its form relaxes to another structure in HSE06.", "r²SCAN": 6.82, "LAK": 7.24, "HSE06": 6.81}, {"member": "cell 7, site 164, O 119 (In2Zn)", "note": "Its form is shallow in r²SCAN, and may ionise in a larger cell. Its form is of a sort that in HSE06 is almost never as stable as charge +1, except in Ga-rich films with no In.", "r²SCAN": 6.69, "LAK": 6.89, "HSE06": 6.69}, {"member": "cell 7, site 169, O 120 (In2Ga)", "note": "Its form leaves a lasting rearrangement of the film. Its form is of a sort that in HSE06 is almost never as stable as charge +1, except in Ga-rich films with no In.", "r²SCAN": 6.72, "LAK": 7.02, "HSE06": 6.69}]}, {"quantity": "the size of ¹⁷O's C_Q at the most changed O within 4 Å at charge −1, in MHz", "methods_and_checks": ["Plane-wave PAW DFT in VASP 6.6.1, with the potentials In_d, Ga_d_GW, Zn, O and H, at 450 eV, in a periodic amorphous cell of about 72 metal atoms, made self-consistent at the one k-point (¼, ¼, ¼). Each run begins with a rough one in PBEsol, which in a charged cell gives a BRMIX warning, as it starts from neutral atoms. Every run is a single point at a structure that r²SCAN relaxed in our DFT code, in a cell that a learned potential had quenched. A defect's structure is a minimum from a search about one site. It needn't be the lowest there, nor its charge the stable one. The cell has one defect for about 100 O, and a uniform background cancels any charge. Its O are matched to the perfect film's by the least movement, which also names any vacant site, and a distance from the defect is from the nearest of that site and its H. r²SCAN and LAK are meta-GGAs, and HSE06 is a screened hybrid. A quadrupole coupling, as NMR sees it, is C_Q = eQV_zz/h, where V_zz is the largest principal value in size of the electric field gradient at the nucleus, with the atoms at rest and no spin. η is that tensor's asymmetry, from 0 to 1, and near 1 the sign of C_Q means little. Q is 2.85783 for ²H, −25.58 for ¹⁷O, 772 for ¹¹⁵In, 107 for ⁷¹Ga and 122 for ⁶⁷Zn, in mb (Pyykkö, Mol. Phys. 116, 1328, 2018), the last good to 8%. The cores are frozen, so their polarisation is left out. The atoms described are any H, any hydroxyl's O, the nearest metal to any H on metal and, where electrons are trapped, the nearby metal or pair of metals whose spheres gain most s electrons in r²SCAN. Beside an H, those must also match the metals that hold the electrons in our DFT code. If that leaves no O or no metal, the most changed one is added, which is that within 4 Å whose 1s level the defect moves most, up or down. In, Ga and Zn count as bonded to O within 2.65, 2.35 and 2.5 Å, and to H within 2.45, 2.2 and 2.25, and H to O within 1.3. Against PySCF's r²SCAN with all electrons in 11 small molecules, the gradients at In, Ga and Zn were on average 10 to 12% too small with the usual potentials, and 2 to 4% with semicore ones, which free the next s and p shells. With either they were about 4% too small at O, and 3% too large at H. In four cells of amorphous InGaZnO₄, semicore potentials raised In's by 10%, Ga's by 9% and Zn's by 4%. No value here is corrected for that. In five defects' cells with the usual potentials, a cutoff of 600 eV or four k-points moved an element's in r²SCAN by under 1% on average. No larger cell was tried, and no second code has repeated a film. Against seven measured couplings of Zn, Ga and O in crystalline oxides and hydroxides, r²SCAN's median miss was 20%, which misses our bar of 15%, LAK's 20% and HSE06's 18%. r²SCAN's were 20 to 26% too small at three Ga, 43% at the one Zn, and up to 17% too large at three O. With semicore potentials, which we tried afterwards, its median miss was 18%. We found none at In or H, or in a film."], "members": [{"member": "cell 1, site 126, O 74 (InGa2)", "note": "Its form is of a sort that usually isn't the lowest at this charge.", "r²SCAN": 5.81, "LAK": 5.47, "HSE06": 6.01}, {"member": "cell 1, site 134, O 137 (In2Zn)", "note": "Its form is of a sort that usually isn't the lowest at this charge. Its form relaxes to another structure in HSE06.", "r²SCAN": 3.79, "LAK": 3.56, "HSE06": 3.97}, {"member": "cell 1, site 140, O 152 (InGa2)", "note": "Its form is of a sort that usually isn't the lowest at this charge.", "r²SCAN": 4.83, "LAK": 4.51, "HSE06": 5.03}, {"member": "cell 1, site 98, O 93 (In2Zn2)", "note": "Its form leaves a lasting rearrangement of the film. Its form is of a sort that usually isn't the lowest at this charge. Its form relaxes to another structure in HSE06.", "r²SCAN": 2.24, "LAK": 2.1, "HSE06": 2.27}, {"member": "cell 2, site 130, O 133 (In3Zn)", "note": "Its form is of a sort that usually isn't the lowest at this charge.", "r²SCAN": 1.5, "LAK": 1.51, "HSE06": 1.55}, {"member": "cell 2, site 136, O 113 (InZn2)", "note": "Its form is of a sort that usually isn't the lowest at this charge.", "r²SCAN": 3.69, "LAK": 3.53, "HSE06": 3.78}, {"member": "cell 2, site 167, O 84 (In4)", "note": "Its form is of a sort that usually isn't the lowest at this charge.", "r²SCAN": 2.71, "LAK": 2.47, "HSE06": 2.88}, {"member": "cell 2, site 171, O 129 (In2Zn)", "note": "Its form is of a sort that usually isn't the lowest at this charge.", "r²SCAN": 3.05, "LAK": 2.86, "HSE06": 3.21}, {"member": "cell 3, site 163, O 163 (In4)", "note": "Its form leaves a lasting rearrangement of the film. Its form is of a sort that usually isn't the lowest at this charge.", "r²SCAN": 2.38, "LAK": 2.26, "HSE06": 2.52}, {"note": "Its form leaves a lasting rearrangement of the film. Its form is of a sort that usually isn't the lowest at this charge.", "r²SCAN": 2.92, "LAK": 2.74, "HSE06": 3.06}, {"member": "cell 3, site 166, O 171 (In2Ga)", "note": "Its form is of a sort that usually isn't the lowest at this charge.", "r²SCAN": 5.53, "LAK": 5.23, "HSE06": 5.72}, {"member": "cell 3, site 84, O 111 (In2GaZn)", "note": "Its form is of a sort that usually isn't the lowest at this charge.", "r²SCAN": 1.83, "LAK": 1.65, "HSE06": 2.01}, {"member": "cell 4, site 133, O 163 (In2Zn)", "note": "Its form is of a sort that usually isn't the lowest at this charge.", "r²SCAN": 2.57, "LAK": 2.29, "HSE06": 2.78}, {"member": "cell 4, site 160, O 152 (InGaZn)", "note": "Its form is of a sort that usually isn't the lowest at this charge.", "r²SCAN": 6.17, "LAK": 5.89, "HSE06": 6.31}, {"member": "cell 4, site 168, O 146 (InZn2)", "note": "Its form leaves a lasting rearrangement of the film. Its form is of a sort that usually isn't the lowest at this charge.", "r²SCAN": 4.52, "LAK": 4.22, "HSE06": 4.77}, {"member": "cell 4, site 98, O 132 (In3Ga)", "note": "Its form leaves a lasting rearrangement of the film. Its form is of a sort that usually isn't the lowest at this charge.", "r²SCAN": 2.34, "LAK": 2.23, "HSE06": 2.45}, {"member": "cell 5, site 103, O 107 (In3Zn)", "note": "Its form is of a sort that usually isn't the lowest at this charge.", "r²SCAN": 1.69, "LAK": 1.68, "HSE06": 1.85}, {"member": "cell 5, site 151, O 86 (In2Ga)", "note": "Its form is of a sort that usually isn't the lowest at this charge.", "r²SCAN": 5.37, "LAK": 5.0, "HSE06": 5.6}, {"member": "cell 5, site 157, O 117 (In3)", "note": "Its form is of a sort that usually isn't the lowest at this charge.", "r²SCAN": 5.15, "LAK": 4.72, "HSE06": 5.41}, {"note": "Its form is of a sort that usually isn't the lowest at this charge.", "r²SCAN": 1.72, "LAK": 1.53, "HSE06": 1.91}, {"member": "cell 6, site 143, O 79 (InGa2)", "note": "Its form leaves a lasting rearrangement of the film. Its form is of a sort that usually isn't the lowest at this charge.", "r²SCAN": 6.47, "LAK": 6.11, "HSE06": 6.7}, {"member": "cell 6, site 170, O 111 (In2GaZn)", "note": "Its form leaves a lasting rearrangement of the film. Its form is of a sort that usually isn't the lowest at this charge.", "r²SCAN": 3.61, "LAK": 3.4, "HSE06": 3.85}, {"member": "cell 6, site 173, O 120 (In2GaZn)", "note": "Its form leaves a lasting rearrangement of the film. Its form is of a sort that usually isn't the lowest at this charge.", "r²SCAN": 2.58, "LAK": 2.34, "HSE06": 2.76}, {"member": "cell 6, site 86, O 127 (In3)", "note": "Its form leaves a lasting rearrangement of the film. Its form is of a sort that usually isn't the lowest at this charge.", "r²SCAN": 5.63, "LAK": 5.14}, {"member": "cell 7, site 106, O 161 (In2Ga2)", "note": "Its form is of a sort that usually isn't the lowest at this charge.", "r²SCAN": 1.75, "LAK": 1.69, "HSE06": 1.91}, {"member": "cell 7, site 130, O 157 (In2Ga)", "note": "Its form is of a sort that usually isn't the lowest at this charge.", "r²SCAN": 3.89, "LAK": 3.57, "HSE06": 4.07}, {"member": "cell 7, site 164, O 107 (In3)", "note": "Its form is of a sort that usually isn't the lowest at this charge.", "r²SCAN": 5.18, "LAK": 4.69, "HSE06": 5.5}, {"member": "cell 7, site 169, O 87 (In2Zn)", "note": "Its form is of a sort that usually isn't the lowest at this charge.", "r²SCAN": 5.12, "LAK": 4.75, "HSE06": 5.38}]}, {"quantity": "the size of ⁶⁷Zn's C_Q at the nearest metal to an H on metal at charge −1, in MHz", "methods_and_checks": ["Plane-wave PAW DFT in VASP 6.6.1, with the potentials In_d, Ga_d_GW, Zn, O and H, at 450 eV, in a periodic amorphous cell of about 72 metal atoms, made self-consistent at the one k-point (¼, ¼, ¼). Each run begins with a rough one in PBEsol, which in a charged cell gives a BRMIX warning, as it starts from neutral atoms. Every run is a single point at a structure that r²SCAN relaxed in our DFT code, in a cell that a learned potential had quenched. A defect's structure is a minimum from a search about one site. It needn't be the lowest there, nor its charge the stable one. The cell has one defect for about 100 O, and a uniform background cancels any charge. Its O are matched to the perfect film's by the least movement, which also names any vacant site, and a distance from the defect is from the nearest of that site and its H. r²SCAN and LAK are meta-GGAs, and HSE06 is a screened hybrid. A quadrupole coupling, as NMR sees it, is C_Q = eQV_zz/h, where V_zz is the largest principal value in size of the electric field gradient at the nucleus, with the atoms at rest and no spin. η is that tensor's asymmetry, from 0 to 1, and near 1 the sign of C_Q means little. Q is 2.85783 for ²H, −25.58 for ¹⁷O, 772 for ¹¹⁵In, 107 for ⁷¹Ga and 122 for ⁶⁷Zn, in mb (Pyykkö, Mol. Phys. 116, 1328, 2018), the last good to 8%. The cores are frozen, so their polarisation is left out. The atoms described are any H, any hydroxyl's O, the nearest metal to any H on metal and, where electrons are trapped, the nearby metal or pair of metals whose spheres gain most s electrons in r²SCAN. Beside an H, those must also match the metals that hold the electrons in our DFT code. If that leaves no O or no metal, the most changed one is added, which is that within 4 Å whose 1s level the defect moves most, up or down. In, Ga and Zn count as bonded to O within 2.65, 2.35 and 2.5 Å, and to H within 2.45, 2.2 and 2.25, and H to O within 1.3. Against PySCF's r²SCAN with all electrons in 11 small molecules, the gradients at In, Ga and Zn were on average 10 to 12% too small with the usual potentials, and 2 to 4% with semicore ones, which free the next s and p shells. With either they were about 4% too small at O, and 3% too large at H. In four cells of amorphous InGaZnO₄, semicore potentials raised In's by 10%, Ga's by 9% and Zn's by 4%. No value here is corrected for that. In five defects' cells with the usual potentials, a cutoff of 600 eV or four k-points moved an element's in r²SCAN by under 1% on average. No larger cell was tried, and no second code has repeated a film. Against seven measured couplings of Zn, Ga and O in crystalline oxides and hydroxides, r²SCAN's median miss was 20%, which misses our bar of 15%, LAK's 20% and HSE06's 18%. r²SCAN's were 20 to 26% too small at three Ga, 43% at the one Zn, and up to 17% too large at three O. With semicore potentials, which we tried afterwards, its median miss was 18%. We found none at In or H, or in a film."], "members": [{"member": "cell 1, site 126, Zn 65 (3 O and 1 H)", "note": "Its form is of a sort that usually isn't the lowest at this charge.", "r²SCAN": 18.2, "LAK": 18.2, "HSE06": 18.8}, {"member": "cell 3, site 163, Zn 68 (3 O and 1 H)", "note": "Its form leaves a lasting rearrangement of the film. Its form is of a sort that usually isn't the lowest at this charge.", "r²SCAN": 23.6, "LAK": 24.1, "HSE06": 24.0}, {"note": "Its form leaves a lasting rearrangement of the film. Its form is of a sort that usually isn't the lowest at this charge.", "r²SCAN": 31.5, "LAK": 32.1, "HSE06": 32.2}, {"member": "cell 3, site 166, Zn 69 (4 O and 1 H)", "note": "Its form is of a sort that usually isn't the lowest at this charge.", "r²SCAN": 17.9, "LAK": 18.3, "HSE06": 18.1}, {"member": "cell 4, site 133, Zn 65 (3 O and 1 H)", "note": "Its form is of a sort that usually isn't the lowest at this charge.", "r²SCAN": 19.7, "LAK": 20.2, "HSE06": 20.2}, {"member": "cell 5, site 103, Zn 65 (3 O and 1 H)", "note": "Its form is of a sort that usually isn't the lowest at this charge.", "r²SCAN": 19.6, "LAK": 19.6, "HSE06": 20.0}, {"member": "cell 5, site 151, Zn 64 (3 O and 1 H)", "note": "Its form is of a sort that usually isn't the lowest at this charge.", "r²SCAN": 38.9, "LAK": 39.2, "HSE06": 40.8}, {"member": "cell 6, site 170, Zn 71 (4 O and 1 H)", "note": "Its form leaves a lasting rearrangement of the film. Its form is of a sort that usually isn't the lowest at this charge.", "r²SCAN": 29.2, "LAK": 30.1, "HSE06": 29.9}, {"member": "cell 6, site 86, Zn 62 (3 O and 1 H)", "note": "Its form leaves a lasting rearrangement of the film. Its form is of a sort that usually isn't the lowest at this charge.", "r²SCAN": 29.2, "LAK": 29.5, "HSE06": 30.5}, {"member": "cell 7, site 164, Zn 60 (4 O and 1 H)", "note": "Its form is of a sort that usually isn't the lowest at this charge.", "r²SCAN": 21.5, "LAK": 21.6, "HSE06": 22.1}], "agreement": {"margin": 0.2, "all methods": {"on_each_member's_sign": {"agree": 10, "disagree": 0}, "on_each_pair's_order": {"agree": 42, "disagree": 1, "too_close_to_tell": 2}}, "LAK against r²SCAN": {"on_each_member's_sign": {"agree": 10, "disagree": 0}, "on_each_pair's_order": {"agree": 42, "disagree": 0, "too_close_to_tell": 3}, "mean_difference": 0.36, "mean_absolute_difference_as_percent_of_the_mean_size": 1.4, "mean_absolute_difference_in_changes_between_members_as_percent_of_their_mean_size": 4.2}, "HSE06 against r²SCAN": {"on_each_member's_sign": {"agree": 10, "disagree": 0}, "on_each_pair's_order": {"agree": 43, "disagree": 0, "too_close_to_tell": 2}, "mean_difference": 0.73, "mean_absolute_difference_as_percent_of_the_mean_size": 2.9, "mean_absolute_difference_in_changes_between_members_as_percent_of_their_mean_size": 6.6}}}, {"quantity": "the size of ¹¹⁵In's C_Q at the nearest metal to an H on metal at charge −1, in MHz", "methods_and_checks": ["Plane-wave PAW DFT in VASP 6.6.1, with the potentials In_d, Ga_d_GW, Zn, O and H, at 450 eV, in a periodic amorphous cell of about 72 metal atoms, made self-consistent at the one k-point (¼, ¼, ¼). Each run begins with a rough one in PBEsol, which in a charged cell gives a BRMIX warning, as it starts from neutral atoms. Every run is a single point at a structure that r²SCAN relaxed in our DFT code, in a cell that a learned potential had quenched. A defect's structure is a minimum from a search about one site. It needn't be the lowest there, nor its charge the stable one. The cell has one defect for about 100 O, and a uniform background cancels any charge. Its O are matched to the perfect film's by the least movement, which also names any vacant site, and a distance from the defect is from the nearest of that site and its H. r²SCAN and LAK are meta-GGAs, and HSE06 is a screened hybrid. A quadrupole coupling, as NMR sees it, is C_Q = eQV_zz/h, where V_zz is the largest principal value in size of the electric field gradient at the nucleus, with the atoms at rest and no spin. η is that tensor's asymmetry, from 0 to 1, and near 1 the sign of C_Q means little. Q is 2.85783 for ²H, −25.58 for ¹⁷O, 772 for ¹¹⁵In, 107 for ⁷¹Ga and 122 for ⁶⁷Zn, in mb (Pyykkö, Mol. Phys. 116, 1328, 2018), the last good to 8%. The cores are frozen, so their polarisation is left out. The atoms described are any H, any hydroxyl's O, the nearest metal to any H on metal and, where electrons are trapped, the nearby metal or pair of metals whose spheres gain most s electrons in r²SCAN. Beside an H, those must also match the metals that hold the electrons in our DFT code. If that leaves no O or no metal, the most changed one is added, which is that within 4 Å whose 1s level the defect moves most, up or down. In, Ga and Zn count as bonded to O within 2.65, 2.35 and 2.5 Å, and to H within 2.45, 2.2 and 2.25, and H to O within 1.3. Against PySCF's r²SCAN with all electrons in 11 small molecules, the gradients at In, Ga and Zn were on average 10 to 12% too small with the usual potentials, and 2 to 4% with semicore ones, which free the next s and p shells. With either they were about 4% too small at O, and 3% too large at H. In four cells of amorphous InGaZnO₄, semicore potentials raised In's by 10%, Ga's by 9% and Zn's by 4%. No value here is corrected for that. In five defects' cells with the usual potentials, a cutoff of 600 eV or four k-points moved an element's in r²SCAN by under 1% on average. No larger cell was tried, and no second code has repeated a film. Against seven measured couplings of Zn, Ga and O in crystalline oxides and hydroxides, r²SCAN's median miss was 20%, which misses our bar of 15%, LAK's 20% and HSE06's 18%. r²SCAN's were 20 to 26% too small at three Ga, 43% at the one Zn, and up to 17% too large at three O. With semicore potentials, which we tried afterwards, its median miss was 18%. We found none at In or H, or in a film."], "members": [{"member": "cell 1, site 134, In 11 (5 O and 1 H)", "note": "Its form is of a sort that usually isn't the lowest at this charge. Its form relaxes to another structure in HSE06.", "r²SCAN": 215.0, "LAK": 216.0, "HSE06": 226.0}, {"member": "cell 1, site 140, In 9 (4 O and 1 H)", "note": "Its form is of a sort that usually isn't the lowest at this charge.", "r²SCAN": 211.0, "LAK": 212.0, "HSE06": 224.0}, {"member": "cell 1, site 98, In 12 (4 O and 1 H)", "note": "Its form leaves a lasting rearrangement of the film. Its form is of a sort that usually isn't the lowest at this charge. Its form relaxes to another structure in HSE06.", "r²SCAN": 262.0, "LAK": 260.0, "HSE06": 272.0}, {"member": "cell 2, site 130, In 9 (5 O and 1 H)", "note": "Its form is of a sort that usually isn't the lowest at this charge.", "r²SCAN": 333.0, "LAK": 335.0, "HSE06": 348.0}, {"member": "cell 2, site 136, In 8 (5 O and 1 H)", "note": "Its form is of a sort that usually isn't the lowest at this charge.", "r²SCAN": 291.0, "LAK": 289.0, "HSE06": 305.0}, {"member": "cell 2, site 167, In 7 (4 O and 1 H)", "note": "Its form is of a sort that usually isn't the lowest at this charge.", "r²SCAN": 167.0, "LAK": 166.0, "HSE06": 176.0}, {"member": "cell 2, site 171, In 19 (5 O and 1 H)", "note": "Its form is of a sort that usually isn't the lowest at this charge.", "r²SCAN": 183.0, "LAK": 183.0, "HSE06": 194.0}, {"member": "cell 3, site 84, In 22 (4 O and 1 H)", "note": "Its form is of a sort that usually isn't the lowest at this charge.", "r²SCAN": 246.0, "LAK": 243.0, "HSE06": 254.0}, {"member": "cell 4, site 160, In 41 (5 O and 1 H)", "note": "Its form is of a sort that usually isn't the lowest at this charge.", "r²SCAN": 377.0, "LAK": 376.0, "HSE06": 397.0}, {"member": "cell 4, site 168, In 2 (4 O and 1 H)", "note": "Its form leaves a lasting rearrangement of the film. Its form is of a sort that usually isn't the lowest at this charge.", "r²SCAN": 298.0, "LAK": 295.0, "HSE06": 314.0}, {"member": "cell 4, site 98, In 37 (5 O and 1 H)", "note": "Its form leaves a lasting rearrangement of the film. Its form is of a sort that usually isn't the lowest at this charge.", "r²SCAN": 261.0, "LAK": 262.0, "HSE06": 274.0}, {"member": "cell 5, site 157, In 5 (4 O and 1 H)", "note": "Its form is of a sort that usually isn't the lowest at this charge.", "r²SCAN": 208.0, "LAK": 206.0, "HSE06": 217.0}, {"note": "Its form is of a sort that usually isn't the lowest at this charge.", "r²SCAN": 168.0, "LAK": 166.0, "HSE06": 176.0}, {"member": "cell 7, site 130, In 4 (4 O and 1 H)", "note": "Its form is of a sort that usually isn't the lowest at this charge.", "r²SCAN": 242.0, "LAK": 242.0, "HSE06": 255.0}, {"member": "cell 7, site 169, In 24 (4 O and 1 H)", "note": "Its form is of a sort that usually isn't the lowest at this charge.", "r²SCAN": 352.0, "LAK": 350.0, "HSE06": 372.0}], "agreement": {"margin": 2.0, "all methods": {"on_each_member's_sign": {"disagree": 0}, "on_each_pair's_order": {"agree": 101, "disagree": 0, "too_close_to_tell": 4}}, "LAK against r²SCAN": {"on_each_member's_sign": {"disagree": 0}, "on_each_pair's_order": {"agree": 102, "disagree": 0, "too_close_to_tell": 3}, "mean_difference": -0.867, "mean_absolute_difference_as_percent_of_the_mean_size": 0.6, "mean_absolute_difference_in_changes_between_members_as_percent_of_their_mean_size": 2.4}, "HSE06 against r²SCAN": {"on_each_member's_sign": {"disagree": 0}, "on_each_pair's_order": {"agree": 101, "disagree": 0, "too_close_to_tell": 4}, "mean_difference": 12.7, "mean_absolute_difference_as_percent_of_the_mean_size": 5.0, "mean_absolute_difference_in_changes_between_members_as_percent_of_their_mean_size": 5.8}}}, {"quantity": "the size of ⁶⁷Zn's C_Q at a metal with a share of the trapped electrons at charge −1 (with two electrons trapped on metals), in MHz", "methods_and_checks": ["Plane-wave PAW DFT in VASP 6.6.1, with the potentials In_d, Ga_d_GW, Zn, O and H, at 450 eV, in a periodic amorphous cell of about 72 metal atoms, made self-consistent at the one k-point (¼, ¼, ¼). Each run begins with a rough one in PBEsol, which in a charged cell gives a BRMIX warning, as it starts from neutral atoms. Every run is a single point at a structure that r²SCAN relaxed in our DFT code, in a cell that a learned potential had quenched. A defect's structure is a minimum from a search about one site. It needn't be the lowest there, nor its charge the stable one. The cell has one defect for about 100 O, and a uniform background cancels any charge. Its O are matched to the perfect film's by the least movement, which also names any vacant site, and a distance from the defect is from the nearest of that site and its H. r²SCAN and LAK are meta-GGAs, and HSE06 is a screened hybrid. A quadrupole coupling, as NMR sees it, is C_Q = eQV_zz/h, where V_zz is the largest principal value in size of the electric field gradient at the nucleus, with the atoms at rest and no spin. η is that tensor's asymmetry, from 0 to 1, and near 1 the sign of C_Q means little. Q is 2.85783 for ²H, −25.58 for ¹⁷O, 772 for ¹¹⁵In, 107 for ⁷¹Ga and 122 for ⁶⁷Zn, in mb (Pyykkö, Mol. Phys. 116, 1328, 2018), the last good to 8%. The cores are frozen, so their polarisation is left out. The atoms described are any H, any hydroxyl's O, the nearest metal to any H on metal and, where electrons are trapped, the nearby metal or pair of metals whose spheres gain most s electrons in r²SCAN. Beside an H, those must also match the metals that hold the electrons in our DFT code. If that leaves no O or no metal, the most changed one is added, which is that within 4 Å whose 1s level the defect moves most, up or down. In, Ga and Zn count as bonded to O within 2.65, 2.35 and 2.5 Å, and to H within 2.45, 2.2 and 2.25, and H to O within 1.3. Against PySCF's r²SCAN with all electrons in 11 small molecules, the gradients at In, Ga and Zn were on average 10 to 12% too small with the usual potentials, and 2 to 4% with semicore ones, which free the next s and p shells. With either they were about 4% too small at O, and 3% too large at H. In four cells of amorphous InGaZnO₄, semicore potentials raised In's by 10%, Ga's by 9% and Zn's by 4%. No value here is corrected for that. In five defects' cells with the usual potentials, a cutoff of 600 eV or four k-points moved an element's in r²SCAN by under 1% on average. No larger cell was tried, and no second code has repeated a film. Against seven measured couplings of Zn, Ga and O in crystalline oxides and hydroxides, r²SCAN's median miss was 20%, which misses our bar of 15%, LAK's 20% and HSE06's 18%. r²SCAN's were 20 to 26% too small at three Ga, 43% at the one Zn, and up to 17% too large at three O. With semicore potentials, which we tried afterwards, its median miss was 18%. We found none at In or H, or in a film."], "members": [{"member": "cell 1, site 140, Zn 62 (2 O)", "note": "Its form is shallow in r²SCAN, and may ionise in a larger cell. Its form is of a sort that in HSE06 is almost never as stable as charge +1, except in Ga-rich films with no In.", "r²SCAN": 47.3, "LAK": 48.4, "HSE06": 48.5}, {"member": "cell 4, site 133, Zn 65 (3 O)", "note": "Its form is shallow in r²SCAN, and may ionise in a larger cell. Its form is of a sort that in HSE06 is almost never as stable as charge +1, except in Ga-rich films with no In.", "r²SCAN": 37.5, "LAK": 38.5, "HSE06": 38.3}, {"member": "cell 4, site 98, Zn 61 (3 O)", "note": "Its form is shallow in r²SCAN, and may ionise in a larger cell. Its form is of a sort that in HSE06 is almost never as stable as charge +1, except in Ga-rich films with no In.", "r²SCAN": 19.2, "LAK": 18.5, "HSE06": 18.3}, {"member": "cell 6, site 86, Zn 70 (3 O)", "note": "Its form is shallow in r²SCAN, and may ionise in a larger cell. Its form leaves a lasting rearrangement of the film. Its form is of a sort that in HSE06 is almost never as stable as charge +1, except in Ga-rich films with no In.", "r²SCAN": 15.5, "LAK": 16.5, "HSE06": 17.2}], "agreement": {"margin": 0.2, "all methods": {"on_each_member's_sign": {"agree": 4, "disagree": 0}, "on_each_pair's_order": {"agree": 6, "disagree": 0}}, "LAK against r²SCAN": {"on_each_member's_sign": {"agree": 4, "disagree": 0}, "on_each_pair's_order": {"agree": 6, "disagree": 0}, "mean_difference": 0.6, "mean_absolute_difference_as_percent_of_the_mean_size": 3.2, "mean_absolute_difference_in_changes_between_members_as_percent_of_their_mean_size": 4.7}, "HSE06 against r²SCAN": {"on_each_member's_sign": {"agree": 4, "disagree": 0}, "on_each_pair's_order": {"agree": 6, "disagree": 0}, "mean_difference": 0.7, "mean_absolute_difference_as_percent_of_the_mean_size": 3.8, "mean_absolute_difference_in_changes_between_members_as_percent_of_their_mean_size": 7.2}}}, {"quantity": "the size of ⁶⁷Zn's C_Q at the most changed metal within 4 Å at charge +1, in MHz", "methods_and_checks": ["Plane-wave PAW DFT in VASP 6.6.1, with the potentials In_d, Ga_d_GW, Zn, O and H, at 450 eV, in a periodic amorphous cell of about 72 metal atoms, made self-consistent at the one k-point (¼, ¼, ¼). Each run begins with a rough one in PBEsol, which in a charged cell gives a BRMIX warning, as it starts from neutral atoms. Every run is a single point at a structure that r²SCAN relaxed in our DFT code, in a cell that a learned potential had quenched. A defect's structure is a minimum from a search about one site. It needn't be the lowest there, nor its charge the stable one. The cell has one defect for about 100 O, and a uniform background cancels any charge. Its O are matched to the perfect film's by the least movement, which also names any vacant site, and a distance from the defect is from the nearest of that site and its H. r²SCAN and LAK are meta-GGAs, and HSE06 is a screened hybrid. A quadrupole coupling, as NMR sees it, is C_Q = eQV_zz/h, where V_zz is the largest principal value in size of the electric field gradient at the nucleus, with the atoms at rest and no spin. η is that tensor's asymmetry, from 0 to 1, and near 1 the sign of C_Q means little. Q is 2.85783 for ²H, −25.58 for ¹⁷O, 772 for ¹¹⁵In, 107 for ⁷¹Ga and 122 for ⁶⁷Zn, in mb (Pyykkö, Mol. Phys. 116, 1328, 2018), the last good to 8%. The cores are frozen, so their polarisation is left out. The atoms described are any H, any hydroxyl's O, the nearest metal to any H on metal and, where electrons are trapped, the nearby metal or pair of metals whose spheres gain most s electrons in r²SCAN. Beside an H, those must also match the metals that hold the electrons in our DFT code. If that leaves no O or no metal, the most changed one is added, which is that within 4 Å whose 1s level the defect moves most, up or down. In, Ga and Zn count as bonded to O within 2.65, 2.35 and 2.5 Å, and to H within 2.45, 2.2 and 2.25, and H to O within 1.3. Against PySCF's r²SCAN with all electrons in 11 small molecules, the gradients at In, Ga and Zn were on average 10 to 12% too small with the usual potentials, and 2 to 4% with semicore ones, which free the next s and p shells. With either they were about 4% too small at O, and 3% too large at H. In four cells of amorphous InGaZnO₄, semicore potentials raised In's by 10%, Ga's by 9% and Zn's by 4%. No value here is corrected for that. In five defects' cells with the usual potentials, a cutoff of 600 eV or four k-points moved an element's in r²SCAN by under 1% on average. No larger cell was tried, and no second code has repeated a film. Against seven measured couplings of Zn, Ga and O in crystalline oxides and hydroxides, r²SCAN's median miss was 20%, which misses our bar of 15%, LAK's 20% and HSE06's 18%. r²SCAN's were 20 to 26% too small at three Ga, 43% at the one Zn, and up to 17% too large at three O. With semicore potentials, which we tried afterwards, its median miss was 18%. We found none at In or H, or in a film."], "members": [{"member": "cell 2, site 130, Zn 70 (4 O)", "note": "Its form leaves a lasting rearrangement of the film. Its form lies over another that a wider search found at its site.", "r²SCAN": 23.9, "LAK": 24.2, "HSE06": 25.0}, {"member": "cell 5, site 103, from a later search, Zn 65 (4 O)", "r²SCAN": 14.6, "HSE06": 14.9}, {"member": "cell 6, site 173, Zn 70 (4 O)", "note": "Its form lies over another that a wider search found at its site.", "r²SCAN": 28.6, "LAK": 28.8, "HSE06": 30.2}, {"member": "cell 6, site 173, from a later search, Zn 66 (4 O)", "r²SCAN": 26.5, "LAK": 26.8, "HSE06": 27.9}]}, {"quantity": "the size of ⁷¹Ga's C_Q at a metal with a share of the trapped electrons at charge −1 (with two electrons trapped on metals), in MHz", "methods_and_checks": ["Plane-wave PAW DFT in VASP 6.6.1, with the potentials In_d, Ga_d_GW, Zn, O and H, at 450 eV, in a periodic amorphous cell of about 72 metal atoms, made self-consistent at the one k-point (¼, ¼, ¼). Each run begins with a rough one in PBEsol, which in a charged cell gives a BRMIX warning, as it starts from neutral atoms. Every run is a single point at a structure that r²SCAN relaxed in our DFT code, in a cell that a learned potential had quenched. A defect's structure is a minimum from a search about one site. It needn't be the lowest there, nor its charge the stable one. The cell has one defect for about 100 O, and a uniform background cancels any charge. Its O are matched to the perfect film's by the least movement, which also names any vacant site, and a distance from the defect is from the nearest of that site and its H. r²SCAN and LAK are meta-GGAs, and HSE06 is a screened hybrid. A quadrupole coupling, as NMR sees it, is C_Q = eQV_zz/h, where V_zz is the largest principal value in size of the electric field gradient at the nucleus, with the atoms at rest and no spin. η is that tensor's asymmetry, from 0 to 1, and near 1 the sign of C_Q means little. Q is 2.85783 for ²H, −25.58 for ¹⁷O, 772 for ¹¹⁵In, 107 for ⁷¹Ga and 122 for ⁶⁷Zn, in mb (Pyykkö, Mol. Phys. 116, 1328, 2018), the last good to 8%. The cores are frozen, so their polarisation is left out. The atoms described are any H, any hydroxyl's O, the nearest metal to any H on metal and, where electrons are trapped, the nearby metal or pair of metals whose spheres gain most s electrons in r²SCAN. Beside an H, those must also match the metals that hold the electrons in our DFT code. If that leaves no O or no metal, the most changed one is added, which is that within 4 Å whose 1s level the defect moves most, up or down. In, Ga and Zn count as bonded to O within 2.65, 2.35 and 2.5 Å, and to H within 2.45, 2.2 and 2.25, and H to O within 1.3. Against PySCF's r²SCAN with all electrons in 11 small molecules, the gradients at In, Ga and Zn were on average 10 to 12% too small with the usual potentials, and 2 to 4% with semicore ones, which free the next s and p shells. With either they were about 4% too small at O, and 3% too large at H. In four cells of amorphous InGaZnO₄, semicore potentials raised In's by 10%, Ga's by 9% and Zn's by 4%. No value here is corrected for that. In five defects' cells with the usual potentials, a cutoff of 600 eV or four k-points moved an element's in r²SCAN by under 1% on average. No larger cell was tried, and no second code has repeated a film. Against seven measured couplings of Zn, Ga and O in crystalline oxides and hydroxides, r²SCAN's median miss was 20%, which misses our bar of 15%, LAK's 20% and HSE06's 18%. r²SCAN's were 20 to 26% too small at three Ga, 43% at the one Zn, and up to 17% too large at three O. With semicore potentials, which we tried afterwards, its median miss was 18%. We found none at In or H, or in a film."], "members": [{"member": "cell 2, site 136, Ga 53 (4 O)", "note": "Its form is of a sort that in HSE06 is almost never as stable as charge +1, except in Ga-rich films with no In.", "r²SCAN": 16.9, "LAK": 17.5, "HSE06": 17.4}, {"member": "cell 4, site 160, Ga 52 (3 O)", "note": "Its form is shallow in r²SCAN, and may ionise in a larger cell. Its form is of a sort that in HSE06 is almost never as stable as charge +1, except in Ga-rich films with no In.", "r²SCAN": 21.2, "LAK": 22.6, "HSE06": 22.5}, {"member": "cell 6, site 86, Ga 58 (3 O)", "note": "Its form is shallow in r²SCAN, and may ionise in a larger cell. Its form leaves a lasting rearrangement of the film. Its form is of a sort that in HSE06 is almost never as stable as charge +1, except in Ga-rich films with no In.", "r²SCAN": 21.6, "LAK": 22.8, "HSE06": 23.0}], "agreement": {"margin": 0.2, "all methods": {"on_each_member's_sign": {"agree": 3, "disagree": 0}, "on_each_pair's_order": {"agree": 2, "disagree": 0, "too_close_to_tell": 1}}, "LAK against r²SCAN": {"on_each_member's_sign": {"agree": 3, "disagree": 0}, "on_each_pair's_order": {"agree": 2, "disagree": 0, "too_close_to_tell": 1}, "mean_difference": 1.07, "mean_absolute_difference_as_percent_of_the_mean_size": 5.4, "mean_absolute_difference_in_changes_between_members_as_percent_of_their_mean_size": 17.0}, "HSE06 against r²SCAN": {"on_each_member's_sign": {"agree": 3, "disagree": 0}, "on_each_pair's_order": {"agree": 3, "disagree": 0}, "mean_difference": 1.07, "mean_absolute_difference_as_percent_of_the_mean_size": 5.4, "mean_absolute_difference_in_changes_between_members_as_percent_of_their_mean_size": 19.1}}}, {"quantity": "the size of ⁷¹Ga's C_Q at the most changed metal within 4 Å at charge +1, in MHz", "methods_and_checks": ["Plane-wave PAW DFT in VASP 6.6.1, with the potentials In_d, Ga_d_GW, Zn, O and H, at 450 eV, in a periodic amorphous cell of about 72 metal atoms, made self-consistent at the one k-point (¼, ¼, ¼). Each run begins with a rough one in PBEsol, which in a charged cell gives a BRMIX warning, as it starts from neutral atoms. Every run is a single point at a structure that r²SCAN relaxed in our DFT code, in a cell that a learned potential had quenched. A defect's structure is a minimum from a search about one site. It needn't be the lowest there, nor its charge the stable one. The cell has one defect for about 100 O, and a uniform background cancels any charge. Its O are matched to the perfect film's by the least movement, which also names any vacant site, and a distance from the defect is from the nearest of that site and its H. r²SCAN and LAK are meta-GGAs, and HSE06 is a screened hybrid. A quadrupole coupling, as NMR sees it, is C_Q = eQV_zz/h, where V_zz is the largest principal value in size of the electric field gradient at the nucleus, with the atoms at rest and no spin. η is that tensor's asymmetry, from 0 to 1, and near 1 the sign of C_Q means little. Q is 2.85783 for ²H, −25.58 for ¹⁷O, 772 for ¹¹⁵In, 107 for ⁷¹Ga and 122 for ⁶⁷Zn, in mb (Pyykkö, Mol. Phys. 116, 1328, 2018), the last good to 8%. The cores are frozen, so their polarisation is left out. The atoms described are any H, any hydroxyl's O, the nearest metal to any H on metal and, where electrons are trapped, the nearby metal or pair of metals whose spheres gain most s electrons in r²SCAN. Beside an H, those must also match the metals that hold the electrons in our DFT code. If that leaves no O or no metal, the most changed one is added, which is that within 4 Å whose 1s level the defect moves most, up or down. In, Ga and Zn count as bonded to O within 2.65, 2.35 and 2.5 Å, and to H within 2.45, 2.2 and 2.25, and H to O within 1.3. Against PySCF's r²SCAN with all electrons in 11 small molecules, the gradients at In, Ga and Zn were on average 10 to 12% too small with the usual potentials, and 2 to 4% with semicore ones, which free the next s and p shells. With either they were about 4% too small at O, and 3% too large at H. In four cells of amorphous InGaZnO₄, semicore potentials raised In's by 10%, Ga's by 9% and Zn's by 4%. No value here is corrected for that. In five defects' cells with the usual potentials, a cutoff of 600 eV or four k-points moved an element's in r²SCAN by under 1% on average. No larger cell was tried, and no second code has repeated a film. Against seven measured couplings of Zn, Ga and O in crystalline oxides and hydroxides, r²SCAN's median miss was 20%, which misses our bar of 15%, LAK's 20% and HSE06's 18%. r²SCAN's were 20 to 26% too small at three Ga, 43% at the one Zn, and up to 17% too large at three O. With semicore potentials, which we tried afterwards, its median miss was 18%. We found none at In or H, or in a film."], "members": [{"member": "cell 2, site 167, Ga 57 (4 O)", "r²SCAN": 23.6, "LAK": 23.8, "HSE06": 24.7}, {"member": "cell 3, site 84, Ga 59 (4 O)", "r²SCAN": 17.5, "LAK": 17.4, "HSE06": 18.1}, {"member": "cell 6, site 143, Ga 59 (4 O)", "note": "Its form leaves a lasting rearrangement of the film. Its form relaxes to another structure in HSE06.", "r²SCAN": 20.6, "LAK": 20.6, "HSE06": 21.3}, {"member": "cell 7, site 130, Ga 51 (4 O)", "r²SCAN": 27.5, "LAK": 27.7, "HSE06": 28.5}], "agreement": {"margin": 0.2, "all methods": {"on_each_member's_sign": {"agree": 4, "disagree": 0}, "on_each_pair's_order": {"agree": 6, "disagree": 0}}, "LAK against r²SCAN": {"on_each_member's_sign": {"agree": 4, "disagree": 0}, "on_each_pair's_order": {"agree": 6, "disagree": 0}, "mean_difference": 0.075, "mean_absolute_difference_as_percent_of_the_mean_size": 0.6, "mean_absolute_difference_in_changes_between_members_as_percent_of_their_mean_size": 3.3}, "HSE06 against r²SCAN": {"on_each_member's_sign": {"agree": 4, "disagree": 0}, "on_each_pair's_order": {"agree": 6, "disagree": 0}, "mean_difference": 0.85, "mean_absolute_difference_as_percent_of_the_mean_size": 3.8, "mean_absolute_difference_in_changes_between_members_as_percent_of_their_mean_size": 5.5}}}, {"quantity": "the size of ⁷¹Ga's C_Q at the nearest metal to an H on metal at charge −1, in MHz", "methods_and_checks": ["Plane-wave PAW DFT in VASP 6.6.1, with the potentials In_d, Ga_d_GW, Zn, O and H, at 450 eV, in a periodic amorphous cell of about 72 metal atoms, made self-consistent at the one k-point (¼, ¼, ¼). Each run begins with a rough one in PBEsol, which in a charged cell gives a BRMIX warning, as it starts from neutral atoms. Every run is a single point at a structure that r²SCAN relaxed in our DFT code, in a cell that a learned potential had quenched. A defect's structure is a minimum from a search about one site. It needn't be the lowest there, nor its charge the stable one. The cell has one defect for about 100 O, and a uniform background cancels any charge. Its O are matched to the perfect film's by the least movement, which also names any vacant site, and a distance from the defect is from the nearest of that site and its H. r²SCAN and LAK are meta-GGAs, and HSE06 is a screened hybrid. A quadrupole coupling, as NMR sees it, is C_Q = eQV_zz/h, where V_zz is the largest principal value in size of the electric field gradient at the nucleus, with the atoms at rest and no spin. η is that tensor's asymmetry, from 0 to 1, and near 1 the sign of C_Q means little. Q is 2.85783 for ²H, −25.58 for ¹⁷O, 772 for ¹¹⁵In, 107 for ⁷¹Ga and 122 for ⁶⁷Zn, in mb (Pyykkö, Mol. Phys. 116, 1328, 2018), the last good to 8%. The cores are frozen, so their polarisation is left out. The atoms described are any H, any hydroxyl's O, the nearest metal to any H on metal and, where electrons are trapped, the nearby metal or pair of metals whose spheres gain most s electrons in r²SCAN. Beside an H, those must also match the metals that hold the electrons in our DFT code. If that leaves no O or no metal, the most changed one is added, which is that within 4 Å whose 1s level the defect moves most, up or down. In, Ga and Zn count as bonded to O within 2.65, 2.35 and 2.5 Å, and to H within 2.45, 2.2 and 2.25, and H to O within 1.3. Against PySCF's r²SCAN with all electrons in 11 small molecules, the gradients at In, Ga and Zn were on average 10 to 12% too small with the usual potentials, and 2 to 4% with semicore ones, which free the next s and p shells. With either they were about 4% too small at O, and 3% too large at H. In four cells of amorphous InGaZnO₄, semicore potentials raised In's by 10%, Ga's by 9% and Zn's by 4%. No value here is corrected for that. In five defects' cells with the usual potentials, a cutoff of 600 eV or four k-points moved an element's in r²SCAN by under 1% on average. No larger cell was tried, and no second code has repeated a film. Against seven measured couplings of Zn, Ga and O in crystalline oxides and hydroxides, r²SCAN's median miss was 20%, which misses our bar of 15%, LAK's 20% and HSE06's 18%. r²SCAN's were 20 to 26% too small at three Ga, 43% at the one Zn, and up to 17% too large at three O. With semicore potentials, which we tried afterwards, its median miss was 18%. We found none at In or H, or in a film."], "members": [{"member": "cell 6, site 143, Ga 59 (3 O and 1 H)", "note": "Its form leaves a lasting rearrangement of the film. Its form is of a sort that usually isn't the lowest at this charge.", "r²SCAN": 11.8, "LAK": 12.1, "HSE06": 12.6}, {"member": "cell 6, site 173, Ga 58 (3 O and 1 H)", "note": "Its form leaves a lasting rearrangement of the film. Its form is of a sort that usually isn't the lowest at this charge.", "r²SCAN": 31.2, "LAK": 31.4, "HSE06": 32.3}, {"member": "cell 7, site 106, Ga 54 (4 O and 1 H)", "note": "Its form is of a sort that usually isn't the lowest at this charge.", "r²SCAN": 36.9, "LAK": 37.0, "HSE06": 38.1}], "agreement": {"margin": 0.2, "all methods": {"on_each_member's_sign": {"agree": 3, "disagree": 0}, "on_each_pair's_order": {"agree": 3, "disagree": 0}}, "LAK against r²SCAN": {"on_each_member's_sign": {"agree": 3, "disagree": 0}, "on_each_pair's_order": {"agree": 3, "disagree": 0}, "mean_difference": 0.2, "mean_absolute_difference_as_percent_of_the_mean_size": 0.8, "mean_absolute_difference_in_changes_between_members_as_percent_of_their_mean_size": 0.8}, "HSE06 against r²SCAN": {"on_each_member's_sign": {"agree": 3, "disagree": 0}, "on_each_pair's_order": {"agree": 3, "disagree": 0}, "mean_difference": 1.03, "mean_absolute_difference_as_percent_of_the_mean_size": 3.9, "mean_absolute_difference_in_changes_between_members_as_percent_of_their_mean_size": 1.6}}}]}